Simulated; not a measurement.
{"series": "XPS shifts: added H atoms in amorphous Ga–Zn oxide (Ga:Zn = 5:1)", "what_changes": "the site", "about": "These values are gathered from the members' own records, and the series may have further members that aren't given here. A pair of members is compared in the methods that have both. The methods disagree on it if two put it in opposite orders, each by more than any stated margin, and it's otherwise too close to tell if one is within that margin. Signs are counted likewise. A percentage is null where the mean size is within the margin. Agreement between methods doesn't show that they're right.", "quantities": [{"quantity": "the change from the perfect film in the mean initial-state shift of the O within 4 Å of the defect at charge −1, in eV", "methods_and_checks": ["Plane-wave PAW DFT in VASP 6.6.1, with the potentials In_d, Ga_d_GW, Zn, O and H, at 450 eV, in a periodic amorphous cell of about 72 metal atoms, made self-consistent at the one k-point (¼, ¼, ¼). Each run begins with a rough one in PBEsol, which in a charged cell gives a BRMIX warning, as it starts from neutral atoms. Every run is a single point at a structure that r²SCAN relaxed in our DFT code, in a cell that a learned potential had quenched. A defect's structure is a minimum from a search about one site. It needn't be the lowest there, nor its charge the stable one. The cell has one defect for about 100 O, and a uniform background cancels any charge. Its O are matched to the perfect film's by the least movement, which also names any vacant site, and a distance from the defect is from the nearest of that site and its H. r²SCAN and LAK are meta-GGAs, and HSE06 is a screened hybrid. A shift is a core electron's binding energy, as XPS sees it, less its element's mean in the perfect cell. An initial-state shift has no hole, and is that of the depth of r²SCAN's 1s level, for the metals too. A shift with the hole comes from the cost in total energy of taking an electron from one atom's O 1s, In 3d, Ga 2p or Zn 2p shell and out of the cell, while the valence electrons relax, without spin, and the atoms and the other core electrons are held. That cost less the 1s level's depth is set against its mean over eight O, or two atoms of that metal, drawn at random from the perfect cell, and the difference is added to the initial-state shift. A defect's cell is aligned with the perfect one on the levels of the half of the atoms that lie furthest from the defect. The atoms described are any hydroxyl's O, the nearest metal to any H on metal and, where electrons are trapped, the nearby metal or pair of metals whose spheres gain most s electrons in r²SCAN. Beside an H, those must also match the metals that hold the electrons in our DFT code. If that leaves no O or no metal, the most changed one is added, which is that within 4 Å whose 1s level the defect moves most, up or down. In, Ga and Zn count as bonded to O within 2.65, 2.35 and 2.5 Å, and to H within 2.45, 2.2 and 2.25, and H to O within 1.3. An initial-state shift can have the wrong sign beside a defect: in our first 450 or so defects, r²SCAN's hole added 0.4 to 1.0 eV at a hydroxyl, and took 0.3 to 1.0 eV from a metal with trapped electrons, 0.2 ± 0.1 from a hydride's metal and 0.1 ± 0.2 from an O beside a vacancy. Beside a charged defect that was alone, with no free carriers, the shifts would be roughly 0.2 eV higher for each positive charge and lower for each negative one, which can be 100% of them, and that isn't added. The few drawn atoms leave the zero of the shifts with a hole unsure by about 0.04 eV, or 8% of a shift of 0.5 eV. In five defects' cells, a cutoff of 600 eV or four k-points moved r²SCAN's shifts by at most 0.01 eV, or 2% of their mean size. Between gases, such shifts were within about 5% of those of PySCF with all electrons, though each metal had only two or three gases. No larger cell was tried, and no second code has repeated a film. Against hydroxyls' measured O 1s shifts in eight crystalline hydroxides and oxyhydroxides, r²SCAN's were 14% (0.16 eV) off on average, mostly too small, which passes our bar of 25%. LAK's and HSE06's were 12% off. In amorphous InGaZnO₄, ZnGa₂O₄ and ZnAl₂O₄, seven separations of O 1s from a metal's line, less the same in that metal's own oxide, were 92% (0.23 eV) off in r²SCAN, which misses that bar, though the sources themselves scatter by 0.1 to 0.3 eV. The shifts of metal–metal bonds in GaSe and InSe had the right sign and were 33% too small, but are too few for a test. No shift at a vacancy or a hydride was checked."], "members": [{"member": "cell 1, site 122", "note": "Its form is of a sort that usually isn't the lowest at this charge.", "r²SCAN": -0.21}, {"member": "cell 1, site 136", "note": "Its form is of a sort that usually isn't the lowest at this charge."}, {"member": "cell 1, site 151", "note": "Its form is of a sort that usually isn't the lowest at this charge.", "r²SCAN": -0.15}, {"member": "cell 1, site 154", "note": "Its form leaves a lasting rearrangement of the film. Its form is of a sort that usually isn't the lowest at this charge.", "r²SCAN": -0.19}, {"member": "cell 2, site 108", "note": "Its form leaves a lasting rearrangement of the film. Its form is of a sort that usually isn't the lowest at this charge.", "r²SCAN": -0.15}, {"member": "cell 2, site 115", "note": "Its form is of a sort that usually isn't the lowest at this charge.", "r²SCAN": -0.23}, {"member": "cell 2, site 131", "note": "Its form is of a sort that usually isn't the lowest at this charge.", "r²SCAN": -0.25}, {"member": "cell 2, site 161", "note": "Its form leaves a lasting rearrangement of the film. Its form is of a sort that usually isn't the lowest at this charge.", "r²SCAN": -0.06}, {"member": "cell 3, site 145", "note": "Its form is of a sort that usually isn't the lowest at this charge.", "r²SCAN": 0.03}, {"member": "cell 3, site 147", "note": "Its form is of a sort that usually isn't the lowest at this charge.", "r²SCAN": -0.21}, {"member": "cell 3, site 162", "note": "Its form leaves a lasting rearrangement of the film. Its form is of a sort that usually isn't the lowest at this charge.", "r²SCAN": -0.19}, {"member": "cell 3, site 92", "note": "Its form is of a sort that usually isn't the lowest at this charge.", "r²SCAN": -0.14}, {"member": "cell 4, site 130", "note": "Its form is of a sort that usually isn't the lowest at this charge.", "r²SCAN": 0.19}, {"member": "cell 4, site 147", "note": "Its form leaves a lasting rearrangement of the film. Its form is of a sort that usually isn't the lowest at this charge.", "r²SCAN": -0.15}, {"member": "cell 4, site 165", "note": "Its form is of a sort that usually isn't the lowest at this charge."}, {"member": "cell 4, site 169", "note": "Its form leaves a lasting rearrangement of the film. Its form is of a sort that usually isn't the lowest at this charge.", "r²SCAN": -0.15}, {"member": "cell 5, site 133", "note": "Its form leaves a lasting rearrangement of the film. Its form is of a sort that usually isn't the lowest at this charge.", "r²SCAN": -0.12}, {"member": "cell 5, site 145", "note": "Its form is of a sort that usually isn't the lowest at this charge.", "r²SCAN": -0.16}, {"member": "cell 5, site 72", "note": "Its form is of a sort that usually isn't the lowest at this charge.", "r²SCAN": 0.03}, {"member": "cell 5, site 85", "note": "Its form leaves a lasting rearrangement of the film. Its form is of a sort that usually isn't the lowest at this charge."}, {"member": "cell 6, site 113", "note": "Its form is of a sort that usually isn't the lowest at this charge.", "r²SCAN": -0.28}, {"member": "cell 6, site 129", "note": "Its form is of a sort that usually isn't the lowest at this charge.", "r²SCAN": -0.19}, {"member": "cell 6, site 141", "note": "Its form is of a sort that usually isn't the lowest at this charge.", "r²SCAN": -0.2}, {"member": "cell 6, site 142", "note": "Its form leaves a lasting rearrangement of the film. Its form is of a sort that usually isn't the lowest at this charge.", "r²SCAN": -0.01}, {"member": "cell 7, site 167", "note": "Its form leaves a lasting rearrangement of the film. Its form is of a sort that usually isn't the lowest at this charge.", "r²SCAN": -0.04}, {"member": "cell 7, site 171", "note": "Its form is of a sort that usually isn't the lowest at this charge.", "r²SCAN": -0.18}, {"member": "cell 7, site 72", "note": "Its form is of a sort that usually isn't the lowest at this charge.", "r²SCAN": -0.14}, {"member": "cell 7, site 93", "note": "Its form leaves a lasting rearrangement of the film. Its form is of a sort that usually isn't the lowest at this charge.", "r²SCAN": -0.16}, {"member": "cell 8, site 132", "note": "Its form is of a sort that usually isn't the lowest at this charge.", "r²SCAN": -0.21}, {"member": "cell 8, site 133", "note": "Its form is of a sort that usually isn't the lowest at this charge.", "r²SCAN": -0.19}, {"member": "cell 8, site 146", "note": "Its form is of a sort that usually isn't the lowest at this charge.", "r²SCAN": 0.1}, {"member": "cell 8, site 161", "note": "Its form is of a sort that usually isn't the lowest at this charge.", "r²SCAN": -0.06}]}, {"quantity": "the change from the perfect film in the number of the cell's O with an initial-state shift of over +0.8 eV at charge −1", "methods_and_checks": ["Plane-wave PAW DFT in VASP 6.6.1, with the potentials In_d, Ga_d_GW, Zn, O and H, at 450 eV, in a periodic amorphous cell of about 72 metal atoms, made self-consistent at the one k-point (¼, ¼, ¼). Each run begins with a rough one in PBEsol, which in a charged cell gives a BRMIX warning, as it starts from neutral atoms. Every run is a single point at a structure that r²SCAN relaxed in our DFT code, in a cell that a learned potential had quenched. A defect's structure is a minimum from a search about one site. It needn't be the lowest there, nor its charge the stable one. The cell has one defect for about 100 O, and a uniform background cancels any charge. Its O are matched to the perfect film's by the least movement, which also names any vacant site, and a distance from the defect is from the nearest of that site and its H. r²SCAN and LAK are meta-GGAs, and HSE06 is a screened hybrid. A shift is a core electron's binding energy, as XPS sees it, less its element's mean in the perfect cell. An initial-state shift has no hole, and is that of the depth of r²SCAN's 1s level, for the metals too. A shift with the hole comes from the cost in total energy of taking an electron from one atom's O 1s, In 3d, Ga 2p or Zn 2p shell and out of the cell, while the valence electrons relax, without spin, and the atoms and the other core electrons are held. That cost less the 1s level's depth is set against its mean over eight O, or two atoms of that metal, drawn at random from the perfect cell, and the difference is added to the initial-state shift. A defect's cell is aligned with the perfect one on the levels of the half of the atoms that lie furthest from the defect. The atoms described are any hydroxyl's O, the nearest metal to any H on metal and, where electrons are trapped, the nearby metal or pair of metals whose spheres gain most s electrons in r²SCAN. Beside an H, those must also match the metals that hold the electrons in our DFT code. If that leaves no O or no metal, the most changed one is added, which is that within 4 Å whose 1s level the defect moves most, up or down. In, Ga and Zn count as bonded to O within 2.65, 2.35 and 2.5 Å, and to H within 2.45, 2.2 and 2.25, and H to O within 1.3. An initial-state shift can have the wrong sign beside a defect: in our first 450 or so defects, r²SCAN's hole added 0.4 to 1.0 eV at a hydroxyl, and took 0.3 to 1.0 eV from a metal with trapped electrons, 0.2 ± 0.1 from a hydride's metal and 0.1 ± 0.2 from an O beside a vacancy. Beside a charged defect that was alone, with no free carriers, the shifts would be roughly 0.2 eV higher for each positive charge and lower for each negative one, which can be 100% of them, and that isn't added. The few drawn atoms leave the zero of the shifts with a hole unsure by about 0.04 eV, or 8% of a shift of 0.5 eV. In five defects' cells, a cutoff of 600 eV or four k-points moved r²SCAN's shifts by at most 0.01 eV, or 2% of their mean size. Between gases, such shifts were within about 5% of those of PySCF with all electrons, though each metal had only two or three gases. No larger cell was tried, and no second code has repeated a film. Against hydroxyls' measured O 1s shifts in eight crystalline hydroxides and oxyhydroxides, r²SCAN's were 14% (0.16 eV) off on average, mostly too small, which passes our bar of 25%. LAK's and HSE06's were 12% off. In amorphous InGaZnO₄, ZnGa₂O₄ and ZnAl₂O₄, seven separations of O 1s from a metal's line, less the same in that metal's own oxide, were 92% (0.23 eV) off in r²SCAN, which misses that bar, though the sources themselves scatter by 0.1 to 0.3 eV. The shifts of metal–metal bonds in GaSe and InSe had the right sign and were 33% too small, but are too few for a test. No shift at a vacancy or a hydride was checked."], "members": [{"member": "cell 1, site 122", "note": "Its form is of a sort that usually isn't the lowest at this charge.", "r²SCAN": 0.0}, {"member": "cell 1, site 136", "note": "Its form is of a sort that usually isn't the lowest at this charge.", "r²SCAN": 0.0}, {"member": "cell 1, site 151", "note": "Its form is of a sort that usually isn't the lowest at this charge.", "r²SCAN": -1.0}, {"member": "cell 1, site 154", "note": "Its form leaves a lasting rearrangement of the film. Its form is of a sort that usually isn't the lowest at this charge.", "r²SCAN": -1.0}, {"member": "cell 2, site 108", "note": "Its form leaves a lasting rearrangement of the film. Its form is of a sort that usually isn't the lowest at this charge.", "r²SCAN": 0.0}, {"member": "cell 2, site 115", "note": "Its form is of a sort that usually isn't the lowest at this charge.", "r²SCAN": 0.0}, {"member": "cell 2, site 131", "note": "Its form is of a sort that usually isn't the lowest at this charge.", "r²SCAN": 0.0}, {"member": "cell 2, site 161", "note": "Its form leaves a lasting rearrangement of the film. Its form is of a sort that usually isn't the lowest at this charge.", "r²SCAN": 0.0}, {"member": "cell 3, site 145", "note": "Its form is of a sort that usually isn't the lowest at this charge.", "r²SCAN": -2.0}, {"member": "cell 3, site 147", "note": "Its form is of a sort that usually isn't the lowest at this charge.", "r²SCAN": 2.0}, {"member": "cell 3, site 162", "note": "Its form leaves a lasting rearrangement of the film. Its form is of a sort that usually isn't the lowest at this charge.", "r²SCAN": 0.0}, {"member": "cell 3, site 92", "note": "Its form is of a sort that usually isn't the lowest at this charge.", "r²SCAN": 0.0}, {"member": "cell 4, site 130", "note": "Its form is of a sort that usually isn't the lowest at this charge.", "r²SCAN": 0.0}, {"member": "cell 4, site 147", "note": "Its form leaves a lasting rearrangement of the film. Its form is of a sort that usually isn't the lowest at this charge.", "r²SCAN": -2.0}, {"member": "cell 4, site 165", "note": "Its form is of a sort that usually isn't the lowest at this charge.", "r²SCAN": -1.0}, {"member": "cell 4, site 169", "note": "Its form leaves a lasting rearrangement of the film. Its form is of a sort that usually isn't the lowest at this charge.", "r²SCAN": -1.0}, {"member": "cell 5, site 133", "note": "Its form leaves a lasting rearrangement of the film. Its form is of a sort that usually isn't the lowest at this charge.", "r²SCAN": 0.0}, {"member": "cell 5, site 145", "note": "Its form is of a sort that usually isn't the lowest at this charge.", "r²SCAN": 1.0}, {"member": "cell 5, site 72", "note": "Its form is of a sort that usually isn't the lowest at this charge.", "r²SCAN": 1.0}, {"member": "cell 5, site 85", "note": "Its form leaves a lasting rearrangement of the film. Its form is of a sort that usually isn't the lowest at this charge.", "r²SCAN": 0.0}, {"member": "cell 6, site 113", "note": "Its form is of a sort that usually isn't the lowest at this charge.", "r²SCAN": -1.0}, {"member": "cell 6, site 129", "note": "Its form is of a sort that usually isn't the lowest at this charge.", "r²SCAN": 0.0}, {"member": "cell 6, site 141", "note": "Its form is of a sort that usually isn't the lowest at this charge.", "r²SCAN": 0.0}, {"member": "cell 6, site 142", "note": "Its form leaves a lasting rearrangement of the film. Its form is of a sort that usually isn't the lowest at this charge.", "r²SCAN": 1.0}, {"member": "cell 7, site 167", "note": "Its form leaves a lasting rearrangement of the film. Its form is of a sort that usually isn't the lowest at this charge.", "r²SCAN": 1.0}, {"member": "cell 7, site 171", "note": "Its form is of a sort that usually isn't the lowest at this charge.", "r²SCAN": -1.0}, {"member": "cell 7, site 72", "note": "Its form is of a sort that usually isn't the lowest at this charge.", "r²SCAN": 0.0}, {"member": "cell 7, site 93", "note": "Its form leaves a lasting rearrangement of the film. Its form is of a sort that usually isn't the lowest at this charge.", "r²SCAN": 0.0}, {"member": "cell 8, site 132", "note": "Its form is of a sort that usually isn't the lowest at this charge.", "r²SCAN": -1.0}, {"member": "cell 8, site 133", "note": "Its form is of a sort that usually isn't the lowest at this charge.", "r²SCAN": -2.0}, {"member": "cell 8, site 146", "note": "Its form is of a sort that usually isn't the lowest at this charge.", "r²SCAN": -1.0}, {"member": "cell 8, site 161", "note": "Its form is of a sort that usually isn't the lowest at this charge.", "r²SCAN": -1.0}]}, {"quantity": "the change from the perfect film in the mean initial-state shift of the O other than a hydroxyl's within 4 Å of the defect at charge −1 (with two electrons trapped on metals), in eV", "methods_and_checks": ["Plane-wave PAW DFT in VASP 6.6.1, with the potentials In_d, Ga_d_GW, Zn, O and H, at 450 eV, in a periodic amorphous cell of about 72 metal atoms, made self-consistent at the one k-point (¼, ¼, ¼). Each run begins with a rough one in PBEsol, which in a charged cell gives a BRMIX warning, as it starts from neutral atoms. Every run is a single point at a structure that r²SCAN relaxed in our DFT code, in a cell that a learned potential had quenched. A defect's structure is a minimum from a search about one site. It needn't be the lowest there, nor its charge the stable one. The cell has one defect for about 100 O, and a uniform background cancels any charge. Its O are matched to the perfect film's by the least movement, which also names any vacant site, and a distance from the defect is from the nearest of that site and its H. r²SCAN and LAK are meta-GGAs, and HSE06 is a screened hybrid. A shift is a core electron's binding energy, as XPS sees it, less its element's mean in the perfect cell. An initial-state shift has no hole, and is that of the depth of r²SCAN's 1s level, for the metals too. A shift with the hole comes from the cost in total energy of taking an electron from one atom's O 1s, In 3d, Ga 2p or Zn 2p shell and out of the cell, while the valence electrons relax, without spin, and the atoms and the other core electrons are held. That cost less the 1s level's depth is set against its mean over eight O, or two atoms of that metal, drawn at random from the perfect cell, and the difference is added to the initial-state shift. A defect's cell is aligned with the perfect one on the levels of the half of the atoms that lie furthest from the defect. The atoms described are any hydroxyl's O, the nearest metal to any H on metal and, where electrons are trapped, the nearby metal or pair of metals whose spheres gain most s electrons in r²SCAN. Beside an H, those must also match the metals that hold the electrons in our DFT code. If that leaves no O or no metal, the most changed one is added, which is that within 4 Å whose 1s level the defect moves most, up or down. In, Ga and Zn count as bonded to O within 2.65, 2.35 and 2.5 Å, and to H within 2.45, 2.2 and 2.25, and H to O within 1.3. An initial-state shift can have the wrong sign beside a defect: in our first 450 or so defects, r²SCAN's hole added 0.4 to 1.0 eV at a hydroxyl, and took 0.3 to 1.0 eV from a metal with trapped electrons, 0.2 ± 0.1 from a hydride's metal and 0.1 ± 0.2 from an O beside a vacancy. Beside a charged defect that was alone, with no free carriers, the shifts would be roughly 0.2 eV higher for each positive charge and lower for each negative one, which can be 100% of them, and that isn't added. The few drawn atoms leave the zero of the shifts with a hole unsure by about 0.04 eV, or 8% of a shift of 0.5 eV. In five defects' cells, a cutoff of 600 eV or four k-points moved r²SCAN's shifts by at most 0.01 eV, or 2% of their mean size. Between gases, such shifts were within about 5% of those of PySCF with all electrons, though each metal had only two or three gases. No larger cell was tried, and no second code has repeated a film. Against hydroxyls' measured O 1s shifts in eight crystalline hydroxides and oxyhydroxides, r²SCAN's were 14% (0.16 eV) off on average, mostly too small, which passes our bar of 25%. LAK's and HSE06's were 12% off. In amorphous InGaZnO₄, ZnGa₂O₄ and ZnAl₂O₄, seven separations of O 1s from a metal's line, less the same in that metal's own oxide, were 92% (0.23 eV) off in r²SCAN, which misses that bar, though the sources themselves scatter by 0.1 to 0.3 eV. The shifts of metal–metal bonds in GaSe and InSe had the right sign and were 33% too small, but are too few for a test. No shift at a vacancy or a hydride was checked."], "members": [{"member": "cell 1, site 122", "note": "Its form leaves a lasting rearrangement of the film. Its form is of a sort that in HSE06 is almost never as stable as charge +1, except in Ga-rich films with no In.", "r²SCAN": -0.06}, {"member": "cell 1, site 136", "note": "Its form lies over another that a wider search found at its site. Its form is of a sort that in HSE06 is almost never as stable as charge +1, except in Ga-rich films with no In.", "r²SCAN": -0.03}, {"member": "cell 1, site 136, from a search of the whole cell", "note": "Its form is of a sort that in HSE06 is almost never as stable as charge +1, except in Ga-rich films with no In.", "r²SCAN": -0.01}, {"member": "cell 1, site 151", "note": "Its form is of a sort that in HSE06 is almost never as stable as charge +1, except in Ga-rich films with no In."}, {"member": "cell 1, site 154", "note": "Its form is shallow in r²SCAN, and may ionise in a larger cell. Its form leaves a lasting rearrangement of the film. Its form is of a sort that in HSE06 is almost never as stable as charge +1, except in Ga-rich films with no In.", "r²SCAN": -0.08}, {"member": "cell 2, site 108", "note": "Its form leaves a lasting rearrangement of the film. Its form is of a sort that in HSE06 is almost never as stable as charge +1, except in Ga-rich films with no In.", "r²SCAN": -0.14}, {"member": "cell 2, site 115", "note": "Its form is of a sort that in HSE06 is almost never as stable as charge +1, except in Ga-rich films with no In.", "r²SCAN": -0.33}, {"member": "cell 2, site 131", "note": "Its form is of a sort that in HSE06 is almost never as stable as charge +1, except in Ga-rich films with no In.", "r²SCAN": 0.15}, {"member": "cell 2, site 161", "note": "Its form leaves a lasting rearrangement of the film. Its form is of a sort that in HSE06 is almost never as stable as charge +1, except in Ga-rich films with no In.", "r²SCAN": -0.01}, {"member": "cell 3, site 145", "note": "Its form leaves a lasting rearrangement of the film. Its form is of a sort that in HSE06 is almost never as stable as charge +1, except in Ga-rich films with no In.", "r²SCAN": -0.15}, {"member": "cell 3, site 147", "note": "Its form leaves a lasting rearrangement of the film. Its form lies over another that a wider search found at its site. Its form is of a sort that in HSE06 is almost never as stable as charge +1, except in Ga-rich films with no In.", "r²SCAN": 0.07}, {"member": "cell 3, site 162", "note": "Its form leaves a lasting rearrangement of the film. Its form is of a sort that in HSE06 is almost never as stable as charge +1, except in Ga-rich films with no In.", "r²SCAN": -0.1}, {"member": "cell 3, site 92", "note": "Its form leaves a lasting rearrangement of the film. Its form is of a sort that in HSE06 is almost never as stable as charge +1, except in Ga-rich films with no In.", "r²SCAN": -0.04}, {"member": "cell 4, site 130", "note": "Its form is of a sort that in HSE06 is almost never as stable as charge +1, except in Ga-rich films with no In.", "r²SCAN": 0.03}, {"member": "cell 4, site 147", "note": "Its form lies over another that a wider search found at its site. Its form is of a sort that in HSE06 is almost never as stable as charge +1, except in Ga-rich films with no In.", "r²SCAN": -0.1}, {"member": "cell 4, site 147, from a search of the whole cell", "note": "Its form leaves a lasting rearrangement of the film. Its form is of a sort that in HSE06 is almost never as stable as charge +1, except in Ga-rich films with no In.", "r²SCAN": -0.16}, {"member": "cell 4, site 165", "note": "Its form leaves a lasting rearrangement of the film. Its form is of a sort that in HSE06 is almost never as stable as charge +1, except in Ga-rich films with no In.", "r²SCAN": -0.22}, {"member": "cell 4, site 169", "note": "Its form is of a sort that in HSE06 is almost never as stable as charge +1, except in Ga-rich films with no In."}, {"member": "cell 5, site 133", "note": "Its form leaves a lasting rearrangement of the film. Its form is of a sort that in HSE06 is almost never as stable as charge +1, except in Ga-rich films with no In.", "r²SCAN": -0.07}, {"member": "cell 5, site 145", "note": "Its form leaves a lasting rearrangement of the film. Its form is of a sort that in HSE06 is almost never as stable as charge +1, except in Ga-rich films with no In.", "r²SCAN": 0.11}, {"member": "cell 5, site 72", "note": "Its form is of a sort that in HSE06 is almost never as stable as charge +1, except in Ga-rich films with no In.", "r²SCAN": -0.11}, {"member": "cell 5, site 85", "note": "Its form leaves a lasting rearrangement of the film. Its form is of a sort that in HSE06 is almost never as stable as charge +1, except in Ga-rich films with no In.", "r²SCAN": -0.16}, {"member": "cell 6, site 113", "note": "Its form leaves a lasting rearrangement of the film. Its form is of a sort that in HSE06 is almost never as stable as charge +1, except in Ga-rich films with no In.", "r²SCAN": 0.04}, {"member": "cell 6, site 129", "note": "Its form is of a sort that in HSE06 is almost never as stable as charge +1, except in Ga-rich films with no In.", "r²SCAN": -0.08}, {"member": "cell 6, site 141", "note": "Its form is of a sort that in HSE06 is almost never as stable as charge +1, except in Ga-rich films with no In.", "r²SCAN": -0.04}, {"member": "cell 6, site 142", "note": "Its form lies over another that a wider search found at its site. Its form is of a sort that in HSE06 is almost never as stable as charge +1, except in Ga-rich films with no In.", "r²SCAN": -0.03}, {"member": "cell 6, site 142, from a search of the whole cell", "note": "Its form leaves a lasting rearrangement of the film. Its form is of a sort that in HSE06 is almost never as stable as charge +1, except in Ga-rich films with no In.", "r²SCAN": -0.06}, {"member": "cell 7, site 167", "note": "Its form leaves a lasting rearrangement of the film. Its form is of a sort that in HSE06 is almost never as stable as charge +1, except in Ga-rich films with no In.", "r²SCAN": 0.06}, {"member": "cell 7, site 171", "note": "Its form leaves a lasting rearrangement of the film. Its form is of a sort that in HSE06 is almost never as stable as charge +1, except in Ga-rich films with no In.", "r²SCAN": -0.1}, {"member": "cell 7, site 72", "note": "Its form leaves a lasting rearrangement of the film. Its form is of a sort that in HSE06 is almost never as stable as charge +1, except in Ga-rich films with no In.", "r²SCAN": -0.14}, {"member": "cell 7, site 93", "note": "Its form leaves a lasting rearrangement of the film. Its form is of a sort that in HSE06 is almost never as stable as charge +1, except in Ga-rich films with no In.", "r²SCAN": -0.09}, {"member": "cell 8, site 132", "note": "Its form is of a sort that in HSE06 is almost never as stable as charge +1, except in Ga-rich films with no In.", "r²SCAN": -0.11}, {"member": "cell 8, site 133", "note": "Its form leaves a lasting rearrangement of the film. Its form lies over another that a wider search found at its site. Its form is of a sort that in HSE06 is almost never as stable as charge +1, except in Ga-rich films with no In.", "r²SCAN": 0.11}, {"member": "cell 8, site 133, from a search of the whole cell", "note": "Its form is of a sort that in HSE06 is almost never as stable as charge +1, except in Ga-rich films with no In.", "r²SCAN": -0.02}, {"member": "cell 8, site 146", "note": "Its form is of a sort that in HSE06 is almost never as stable as charge +1, except in Ga-rich films with no In. Its form relaxes to another structure in HSE06."}, {"member": "cell 8, site 161", "note": "Its form is of a sort that in HSE06 is almost never as stable as charge +1, except in Ga-rich films with no In.", "r²SCAN": -0.19}]}, {"quantity": "the change from the perfect film in the number of the cell's O other than a hydroxyl's with an initial-state shift of over +0.8 eV at charge −1 (with two electrons trapped on metals)", "methods_and_checks": ["Plane-wave PAW DFT in VASP 6.6.1, with the potentials In_d, Ga_d_GW, Zn, O and H, at 450 eV, in a periodic amorphous cell of about 72 metal atoms, made self-consistent at the one k-point (¼, ¼, ¼). Each run begins with a rough one in PBEsol, which in a charged cell gives a BRMIX warning, as it starts from neutral atoms. Every run is a single point at a structure that r²SCAN relaxed in our DFT code, in a cell that a learned potential had quenched. A defect's structure is a minimum from a search about one site. It needn't be the lowest there, nor its charge the stable one. The cell has one defect for about 100 O, and a uniform background cancels any charge. Its O are matched to the perfect film's by the least movement, which also names any vacant site, and a distance from the defect is from the nearest of that site and its H. r²SCAN and LAK are meta-GGAs, and HSE06 is a screened hybrid. A shift is a core electron's binding energy, as XPS sees it, less its element's mean in the perfect cell. An initial-state shift has no hole, and is that of the depth of r²SCAN's 1s level, for the metals too. A shift with the hole comes from the cost in total energy of taking an electron from one atom's O 1s, In 3d, Ga 2p or Zn 2p shell and out of the cell, while the valence electrons relax, without spin, and the atoms and the other core electrons are held. That cost less the 1s level's depth is set against its mean over eight O, or two atoms of that metal, drawn at random from the perfect cell, and the difference is added to the initial-state shift. A defect's cell is aligned with the perfect one on the levels of the half of the atoms that lie furthest from the defect. The atoms described are any hydroxyl's O, the nearest metal to any H on metal and, where electrons are trapped, the nearby metal or pair of metals whose spheres gain most s electrons in r²SCAN. Beside an H, those must also match the metals that hold the electrons in our DFT code. If that leaves no O or no metal, the most changed one is added, which is that within 4 Å whose 1s level the defect moves most, up or down. In, Ga and Zn count as bonded to O within 2.65, 2.35 and 2.5 Å, and to H within 2.45, 2.2 and 2.25, and H to O within 1.3. An initial-state shift can have the wrong sign beside a defect: in our first 450 or so defects, r²SCAN's hole added 0.4 to 1.0 eV at a hydroxyl, and took 0.3 to 1.0 eV from a metal with trapped electrons, 0.2 ± 0.1 from a hydride's metal and 0.1 ± 0.2 from an O beside a vacancy. Beside a charged defect that was alone, with no free carriers, the shifts would be roughly 0.2 eV higher for each positive charge and lower for each negative one, which can be 100% of them, and that isn't added. The few drawn atoms leave the zero of the shifts with a hole unsure by about 0.04 eV, or 8% of a shift of 0.5 eV. In five defects' cells, a cutoff of 600 eV or four k-points moved r²SCAN's shifts by at most 0.01 eV, or 2% of their mean size. Between gases, such shifts were within about 5% of those of PySCF with all electrons, though each metal had only two or three gases. No larger cell was tried, and no second code has repeated a film. Against hydroxyls' measured O 1s shifts in eight crystalline hydroxides and oxyhydroxides, r²SCAN's were 14% (0.16 eV) off on average, mostly too small, which passes our bar of 25%. LAK's and HSE06's were 12% off. In amorphous InGaZnO₄, ZnGa₂O₄ and ZnAl₂O₄, seven separations of O 1s from a metal's line, less the same in that metal's own oxide, were 92% (0.23 eV) off in r²SCAN, which misses that bar, though the sources themselves scatter by 0.1 to 0.3 eV. The shifts of metal–metal bonds in GaSe and InSe had the right sign and were 33% too small, but are too few for a test. No shift at a vacancy or a hydride was checked."], "members": [{"member": "cell 1, site 122", "note": "Its form leaves a lasting rearrangement of the film. Its form is of a sort that in HSE06 is almost never as stable as charge +1, except in Ga-rich films with no In.", "r²SCAN": 0.0}, {"member": "cell 1, site 136", "note": "Its form lies over another that a wider search found at its site. Its form is of a sort that in HSE06 is almost never as stable as charge +1, except in Ga-rich films with no In.", "r²SCAN": 0.0}, {"member": "cell 1, site 136, from a search of the whole cell", "note": "Its form is of a sort that in HSE06 is almost never as stable as charge +1, except in Ga-rich films with no In.", "r²SCAN": -1.0}, {"member": "cell 1, site 151", "note": "Its form is of a sort that in HSE06 is almost never as stable as charge +1, except in Ga-rich films with no In.", "r²SCAN": -2.0}, {"member": "cell 1, site 154", "note": "Its form is shallow in r²SCAN, and may ionise in a larger cell. Its form leaves a lasting rearrangement of the film. Its form is of a sort that in HSE06 is almost never as stable as charge +1, except in Ga-rich films with no In.", "r²SCAN": -2.0}, {"member": "cell 2, site 108", "note": "Its form leaves a lasting rearrangement of the film. Its form is of a sort that in HSE06 is almost never as stable as charge +1, except in Ga-rich films with no In.", "r²SCAN": 0.0}, {"member": "cell 2, site 115", "note": "Its form is of a sort that in HSE06 is almost never as stable as charge +1, except in Ga-rich films with no In.", "r²SCAN": 0.0}, {"member": "cell 2, site 131", "note": "Its form is of a sort that in HSE06 is almost never as stable as charge +1, except in Ga-rich films with no In.", "r²SCAN": 2.0}, {"member": "cell 2, site 161", "note": "Its form leaves a lasting rearrangement of the film. Its form is of a sort that in HSE06 is almost never as stable as charge +1, except in Ga-rich films with no In.", "r²SCAN": 0.0}, {"member": "cell 3, site 145", "note": "Its form leaves a lasting rearrangement of the film. Its form is of a sort that in HSE06 is almost never as stable as charge +1, except in Ga-rich films with no In.", "r²SCAN": -2.0}, {"member": "cell 3, site 147", "note": "Its form leaves a lasting rearrangement of the film. Its form lies over another that a wider search found at its site. Its form is of a sort that in HSE06 is almost never as stable as charge +1, except in Ga-rich films with no In.", "r²SCAN": -1.0}, {"member": "cell 3, site 162", "note": "Its form leaves a lasting rearrangement of the film. Its form is of a sort that in HSE06 is almost never as stable as charge +1, except in Ga-rich films with no In.", "r²SCAN": 0.0}, {"member": "cell 3, site 92", "note": "Its form leaves a lasting rearrangement of the film. Its form is of a sort that in HSE06 is almost never as stable as charge +1, except in Ga-rich films with no In.", "r²SCAN": 1.0}, {"member": "cell 4, site 130", "note": "Its form is of a sort that in HSE06 is almost never as stable as charge +1, except in Ga-rich films with no In.", "r²SCAN": 0.0}, {"member": "cell 4, site 147", "note": "Its form lies over another that a wider search found at its site. Its form is of a sort that in HSE06 is almost never as stable as charge +1, except in Ga-rich films with no In.", "r²SCAN": -1.0}, {"member": "cell 4, site 147, from a search of the whole cell", "note": "Its form leaves a lasting rearrangement of the film. Its form is of a sort that in HSE06 is almost never as stable as charge +1, except in Ga-rich films with no In.", "r²SCAN": -1.0}, {"member": "cell 4, site 165", "note": "Its form leaves a lasting rearrangement of the film. Its form is of a sort that in HSE06 is almost never as stable as charge +1, except in Ga-rich films with no In.", "r²SCAN": -1.0}, {"member": "cell 4, site 169", "note": "Its form is of a sort that in HSE06 is almost never as stable as charge +1, except in Ga-rich films with no In.", "r²SCAN": -1.0}, {"member": "cell 5, site 133", "note": "Its form leaves a lasting rearrangement of the film. Its form is of a sort that in HSE06 is almost never as stable as charge +1, except in Ga-rich films with no In.", "r²SCAN": 1.0}, {"member": "cell 5, site 145", "note": "Its form leaves a lasting rearrangement of the film. Its form is of a sort that in HSE06 is almost never as stable as charge +1, except in Ga-rich films with no In.", "r²SCAN": 0.0}, {"member": "cell 5, site 72", "note": "Its form is of a sort that in HSE06 is almost never as stable as charge +1, except in Ga-rich films with no In.", "r²SCAN": 1.0}, {"member": "cell 5, site 85", "note": "Its form leaves a lasting rearrangement of the film. Its form is of a sort that in HSE06 is almost never as stable as charge +1, except in Ga-rich films with no In.", "r²SCAN": 1.0}, {"member": "cell 6, site 113", "note": "Its form leaves a lasting rearrangement of the film. Its form is of a sort that in HSE06 is almost never as stable as charge +1, except in Ga-rich films with no In.", "r²SCAN": -1.0}, {"member": "cell 6, site 129", "note": "Its form is of a sort that in HSE06 is almost never as stable as charge +1, except in Ga-rich films with no In.", "r²SCAN": -2.0}, {"member": "cell 6, site 141", "note": "Its form is of a sort that in HSE06 is almost never as stable as charge +1, except in Ga-rich films with no In.", "r²SCAN": 1.0}, {"member": "cell 6, site 142", "note": "Its form lies over another that a wider search found at its site. Its form is of a sort that in HSE06 is almost never as stable as charge +1, except in Ga-rich films with no In.", "r²SCAN": -3.0}, {"member": "cell 6, site 142, from a search of the whole cell", "note": "Its form leaves a lasting rearrangement of the film. Its form is of a sort that in HSE06 is almost never as stable as charge +1, except in Ga-rich films with no In.", "r²SCAN": -4.0}, {"member": "cell 7, site 167", "note": "Its form leaves a lasting rearrangement of the film. Its form is of a sort that in HSE06 is almost never as stable as charge +1, except in Ga-rich films with no In.", "r²SCAN": 2.0}, {"member": "cell 7, site 171", "note": "Its form leaves a lasting rearrangement of the film. Its form is of a sort that in HSE06 is almost never as stable as charge +1, except in Ga-rich films with no In.", "r²SCAN": -2.0}, {"member": "cell 7, site 72", "note": "Its form leaves a lasting rearrangement of the film. Its form is of a sort that in HSE06 is almost never as stable as charge +1, except in Ga-rich films with no In.", "r²SCAN": -2.0}, {"member": "cell 7, site 93", "note": "Its form leaves a lasting rearrangement of the film. Its form is of a sort that in HSE06 is almost never as stable as charge +1, except in Ga-rich films with no In.", "r²SCAN": 1.0}, {"member": "cell 8, site 132", "note": "Its form is of a sort that in HSE06 is almost never as stable as charge +1, except in Ga-rich films with no In.", "r²SCAN": -2.0}, {"member": "cell 8, site 133", "note": "Its form leaves a lasting rearrangement of the film. Its form lies over another that a wider search found at its site. Its form is of a sort that in HSE06 is almost never as stable as charge +1, except in Ga-rich films with no In.", "r²SCAN": 0.0}, {"member": "cell 8, site 133, from a search of the whole cell", "note": "Its form is of a sort that in HSE06 is almost never as stable as charge +1, except in Ga-rich films with no In.", "r²SCAN": -1.0}, {"member": "cell 8, site 146", "note": "Its form is of a sort that in HSE06 is almost never as stable as charge +1, except in Ga-rich films with no In. Its form relaxes to another structure in HSE06.", "r²SCAN": 0.0}, {"member": "cell 8, site 161", "note": "Its form is of a sort that in HSE06 is almost never as stable as charge +1, except in Ga-rich films with no In.", "r²SCAN": -2.0}]}, {"quantity": "the change from the perfect film in the mean initial-state shift of the O other than a hydroxyl's within 4 Å of the defect at charge +1, in eV", "methods_and_checks": ["Plane-wave PAW DFT in VASP 6.6.1, with the potentials In_d, Ga_d_GW, Zn, O and H, at 450 eV, in a periodic amorphous cell of about 72 metal atoms, made self-consistent at the one k-point (¼, ¼, ¼). Each run begins with a rough one in PBEsol, which in a charged cell gives a BRMIX warning, as it starts from neutral atoms. Every run is a single point at a structure that r²SCAN relaxed in our DFT code, in a cell that a learned potential had quenched. A defect's structure is a minimum from a search about one site. It needn't be the lowest there, nor its charge the stable one. The cell has one defect for about 100 O, and a uniform background cancels any charge. Its O are matched to the perfect film's by the least movement, which also names any vacant site, and a distance from the defect is from the nearest of that site and its H. r²SCAN and LAK are meta-GGAs, and HSE06 is a screened hybrid. A shift is a core electron's binding energy, as XPS sees it, less its element's mean in the perfect cell. An initial-state shift has no hole, and is that of the depth of r²SCAN's 1s level, for the metals too. A shift with the hole comes from the cost in total energy of taking an electron from one atom's O 1s, In 3d, Ga 2p or Zn 2p shell and out of the cell, while the valence electrons relax, without spin, and the atoms and the other core electrons are held. That cost less the 1s level's depth is set against its mean over eight O, or two atoms of that metal, drawn at random from the perfect cell, and the difference is added to the initial-state shift. A defect's cell is aligned with the perfect one on the levels of the half of the atoms that lie furthest from the defect. The atoms described are any hydroxyl's O, the nearest metal to any H on metal and, where electrons are trapped, the nearby metal or pair of metals whose spheres gain most s electrons in r²SCAN. Beside an H, those must also match the metals that hold the electrons in our DFT code. If that leaves no O or no metal, the most changed one is added, which is that within 4 Å whose 1s level the defect moves most, up or down. In, Ga and Zn count as bonded to O within 2.65, 2.35 and 2.5 Å, and to H within 2.45, 2.2 and 2.25, and H to O within 1.3. An initial-state shift can have the wrong sign beside a defect: in our first 450 or so defects, r²SCAN's hole added 0.4 to 1.0 eV at a hydroxyl, and took 0.3 to 1.0 eV from a metal with trapped electrons, 0.2 ± 0.1 from a hydride's metal and 0.1 ± 0.2 from an O beside a vacancy. Beside a charged defect that was alone, with no free carriers, the shifts would be roughly 0.2 eV higher for each positive charge and lower for each negative one, which can be 100% of them, and that isn't added. The few drawn atoms leave the zero of the shifts with a hole unsure by about 0.04 eV, or 8% of a shift of 0.5 eV. In five defects' cells, a cutoff of 600 eV or four k-points moved r²SCAN's shifts by at most 0.01 eV, or 2% of their mean size. Between gases, such shifts were within about 5% of those of PySCF with all electrons, though each metal had only two or three gases. No larger cell was tried, and no second code has repeated a film. Against hydroxyls' measured O 1s shifts in eight crystalline hydroxides and oxyhydroxides, r²SCAN's were 14% (0.16 eV) off on average, mostly too small, which passes our bar of 25%. LAK's and HSE06's were 12% off. In amorphous InGaZnO₄, ZnGa₂O₄ and ZnAl₂O₄, seven separations of O 1s from a metal's line, less the same in that metal's own oxide, were 92% (0.23 eV) off in r²SCAN, which misses that bar, though the sources themselves scatter by 0.1 to 0.3 eV. The shifts of metal–metal bonds in GaSe and InSe had the right sign and were 33% too small, but are too few for a test. No shift at a vacancy or a hydride was checked."], "members": [{"member": "cell 1, site 122", "note": "Its form leaves a lasting rearrangement of the film."}, {"member": "cell 1, site 136", "note": "Its form leaves a lasting rearrangement of the film.", "r²SCAN": 0.23}, {"member": "cell 1, site 151", "r²SCAN": 0.16}, {"member": "cell 1, site 154", "note": "Its form leaves a lasting rearrangement of the film.", "r²SCAN": 0.04}, {"member": "cell 2, site 108", "r²SCAN": -0.04}, {"member": "cell 2, site 115", "r²SCAN": 0.03}, {"member": "cell 2, site 131", "r²SCAN": 0.22}, {"member": "cell 2, site 161", "r²SCAN": 0.31}, {"member": "cell 3, site 145", "note": "Its form leaves a lasting rearrangement of the film.", "r²SCAN": 0.15}, {"member": "cell 3, site 147", "r²SCAN": 0.22}, {"member": "cell 3, site 162", "r²SCAN": 0.11}, {"member": "cell 3, site 92", "r²SCAN": 0.18}, {"member": "cell 4, site 130", "note": "Its form lies over another that a wider search found at its site.", "r²SCAN": 0.09}, {"member": "cell 4, site 147", "note": "Its form lies over another that a wider search found at its site."}, {"member": "cell 4, site 165", "r²SCAN": 0.0}, {"member": "cell 4, site 169", "note": "Its form lies over another that a wider search found at its site.", "r²SCAN": 0.01}, {"note": "Its form leaves a lasting rearrangement of the film.", "r²SCAN": -0.03}, {"member": "cell 5, site 133", "note": "Its form leaves a lasting rearrangement of the film.", "r²SCAN": 0.07}, {"member": "cell 5, site 145", "r²SCAN": 0.12}, {"member": "cell 5, site 72", "r²SCAN": 0.11}, {"member": "cell 5, site 85", "r²SCAN": 0.15}, {"member": "cell 6, site 113", "r²SCAN": 0.16}, {"member": "cell 6, site 129", "r²SCAN": 0.08}, {"member": "cell 6, site 141", "r²SCAN": 0.19}, {"member": "cell 6, site 142", "r²SCAN": 0.22}, {"member": "cell 7, site 167", "r²SCAN": 0.16}, {"member": "cell 7, site 171", "note": "Its form leaves a lasting rearrangement of the film.", "r²SCAN": 0.07}, {"member": "cell 7, site 72", "note": "Its form leaves a lasting rearrangement of the film.", "r²SCAN": 0.15}, {"member": "cell 7, site 93", "r²SCAN": 0.14}, {"member": "cell 8, site 132", "r²SCAN": 0.2}, {"member": "cell 8, site 133", "note": "Its form lies over another that a wider search found at its site.", "r²SCAN": 0.16}, {"member": "cell 8, site 146", "r²SCAN": 0.24}, {"member": "cell 8, site 161", "r²SCAN": -0.07}]}, {"quantity": "the change from the perfect film in the number of the cell's O other than a hydroxyl's with an initial-state shift of over +0.8 eV at charge +1", "methods_and_checks": ["Plane-wave PAW DFT in VASP 6.6.1, with the potentials In_d, Ga_d_GW, Zn, O and H, at 450 eV, in a periodic amorphous cell of about 72 metal atoms, made self-consistent at the one k-point (¼, ¼, ¼). Each run begins with a rough one in PBEsol, which in a charged cell gives a BRMIX warning, as it starts from neutral atoms. Every run is a single point at a structure that r²SCAN relaxed in our DFT code, in a cell that a learned potential had quenched. A defect's structure is a minimum from a search about one site. It needn't be the lowest there, nor its charge the stable one. The cell has one defect for about 100 O, and a uniform background cancels any charge. Its O are matched to the perfect film's by the least movement, which also names any vacant site, and a distance from the defect is from the nearest of that site and its H. r²SCAN and LAK are meta-GGAs, and HSE06 is a screened hybrid. A shift is a core electron's binding energy, as XPS sees it, less its element's mean in the perfect cell. An initial-state shift has no hole, and is that of the depth of r²SCAN's 1s level, for the metals too. A shift with the hole comes from the cost in total energy of taking an electron from one atom's O 1s, In 3d, Ga 2p or Zn 2p shell and out of the cell, while the valence electrons relax, without spin, and the atoms and the other core electrons are held. That cost less the 1s level's depth is set against its mean over eight O, or two atoms of that metal, drawn at random from the perfect cell, and the difference is added to the initial-state shift. A defect's cell is aligned with the perfect one on the levels of the half of the atoms that lie furthest from the defect. The atoms described are any hydroxyl's O, the nearest metal to any H on metal and, where electrons are trapped, the nearby metal or pair of metals whose spheres gain most s electrons in r²SCAN. Beside an H, those must also match the metals that hold the electrons in our DFT code. If that leaves no O or no metal, the most changed one is added, which is that within 4 Å whose 1s level the defect moves most, up or down. In, Ga and Zn count as bonded to O within 2.65, 2.35 and 2.5 Å, and to H within 2.45, 2.2 and 2.25, and H to O within 1.3. An initial-state shift can have the wrong sign beside a defect: in our first 450 or so defects, r²SCAN's hole added 0.4 to 1.0 eV at a hydroxyl, and took 0.3 to 1.0 eV from a metal with trapped electrons, 0.2 ± 0.1 from a hydride's metal and 0.1 ± 0.2 from an O beside a vacancy. Beside a charged defect that was alone, with no free carriers, the shifts would be roughly 0.2 eV higher for each positive charge and lower for each negative one, which can be 100% of them, and that isn't added. The few drawn atoms leave the zero of the shifts with a hole unsure by about 0.04 eV, or 8% of a shift of 0.5 eV. In five defects' cells, a cutoff of 600 eV or four k-points moved r²SCAN's shifts by at most 0.01 eV, or 2% of their mean size. Between gases, such shifts were within about 5% of those of PySCF with all electrons, though each metal had only two or three gases. No larger cell was tried, and no second code has repeated a film. Against hydroxyls' measured O 1s shifts in eight crystalline hydroxides and oxyhydroxides, r²SCAN's were 14% (0.16 eV) off on average, mostly too small, which passes our bar of 25%. LAK's and HSE06's were 12% off. In amorphous InGaZnO₄, ZnGa₂O₄ and ZnAl₂O₄, seven separations of O 1s from a metal's line, less the same in that metal's own oxide, were 92% (0.23 eV) off in r²SCAN, which misses that bar, though the sources themselves scatter by 0.1 to 0.3 eV. The shifts of metal–metal bonds in GaSe and InSe had the right sign and were 33% too small, but are too few for a test. No shift at a vacancy or a hydride was checked."], "members": [{"member": "cell 1, site 122", "note": "Its form leaves a lasting rearrangement of the film.", "r²SCAN": 0.0}, {"member": "cell 1, site 136", "note": "Its form leaves a lasting rearrangement of the film.", "r²SCAN": -1.0}, {"member": "cell 1, site 151", "r²SCAN": 1.0}, {"member": "cell 1, site 154", "note": "Its form leaves a lasting rearrangement of the film.", "r²SCAN": -1.0}, {"member": "cell 2, site 108", "r²SCAN": 0.0}, {"member": "cell 2, site 115", "r²SCAN": 2.0}, {"member": "cell 2, site 131", "r²SCAN": 1.0}, {"member": "cell 2, site 161", "r²SCAN": 4.0}, {"member": "cell 3, site 145", "note": "Its form leaves a lasting rearrangement of the film.", "r²SCAN": 2.0}, {"member": "cell 3, site 147", "r²SCAN": 1.0}, {"member": "cell 3, site 162", "r²SCAN": 1.0}, {"member": "cell 3, site 92", "r²SCAN": 0.0}, {"member": "cell 4, site 130", "note": "Its form lies over another that a wider search found at its site.", "r²SCAN": -1.0}, {"member": "cell 4, site 147", "note": "Its form lies over another that a wider search found at its site.", "r²SCAN": 0.0}, {"member": "cell 4, site 165", "r²SCAN": 0.0}, {"member": "cell 4, site 169", "note": "Its form lies over another that a wider search found at its site.", "r²SCAN": 1.0}, {"note": "Its form leaves a lasting rearrangement of the film.", "r²SCAN": 0.0}, {"member": "cell 5, site 133", "note": "Its form leaves a lasting rearrangement of the film.", "r²SCAN": 1.0}, {"member": "cell 5, site 145", "r²SCAN": 2.0}, {"member": "cell 5, site 72", "r²SCAN": 1.0}, {"member": "cell 5, site 85", "r²SCAN": 0.0}, {"member": "cell 6, site 113", "r²SCAN": 1.0}, {"member": "cell 6, site 129", "r²SCAN": -1.0}, {"member": "cell 6, site 141", "r²SCAN": 1.0}, {"member": "cell 6, site 142", "r²SCAN": -1.0}, {"member": "cell 7, site 167", "r²SCAN": 0.0}, {"member": "cell 7, site 171", "note": "Its form leaves a lasting rearrangement of the film.", "r²SCAN": 1.0}, {"member": "cell 7, site 72", "note": "Its form leaves a lasting rearrangement of the film.", "r²SCAN": 1.0}, {"member": "cell 7, site 93", "r²SCAN": 1.0}, {"member": "cell 8, site 132", "r²SCAN": -1.0}, {"member": "cell 8, site 133", "note": "Its form lies over another that a wider search found at its site.", "r²SCAN": 2.0}, {"member": "cell 8, site 146", "r²SCAN": 1.0}, {"member": "cell 8, site 161", "r²SCAN": -1.0}]}, {"quantity": "the Ga 2p shift of the nearest metal to an H on metal at charge −1, with the hole, in eV", "methods_and_checks": ["Plane-wave PAW DFT in VASP 6.6.1, with the potentials In_d, Ga_d_GW, Zn, O and H, at 450 eV, in a periodic amorphous cell of about 72 metal atoms, made self-consistent at the one k-point (¼, ¼, ¼). Each run begins with a rough one in PBEsol, which in a charged cell gives a BRMIX warning, as it starts from neutral atoms. Every run is a single point at a structure that r²SCAN relaxed in our DFT code, in a cell that a learned potential had quenched. A defect's structure is a minimum from a search about one site. It needn't be the lowest there, nor its charge the stable one. The cell has one defect for about 100 O, and a uniform background cancels any charge. Its O are matched to the perfect film's by the least movement, which also names any vacant site, and a distance from the defect is from the nearest of that site and its H. r²SCAN and LAK are meta-GGAs, and HSE06 is a screened hybrid. A shift is a core electron's binding energy, as XPS sees it, less its element's mean in the perfect cell. An initial-state shift has no hole, and is that of the depth of r²SCAN's 1s level, for the metals too. A shift with the hole comes from the cost in total energy of taking an electron from one atom's O 1s, In 3d, Ga 2p or Zn 2p shell and out of the cell, while the valence electrons relax, without spin, and the atoms and the other core electrons are held. That cost less the 1s level's depth is set against its mean over eight O, or two atoms of that metal, drawn at random from the perfect cell, and the difference is added to the initial-state shift. A defect's cell is aligned with the perfect one on the levels of the half of the atoms that lie furthest from the defect. The atoms described are any hydroxyl's O, the nearest metal to any H on metal and, where electrons are trapped, the nearby metal or pair of metals whose spheres gain most s electrons in r²SCAN. Beside an H, those must also match the metals that hold the electrons in our DFT code. If that leaves no O or no metal, the most changed one is added, which is that within 4 Å whose 1s level the defect moves most, up or down. In, Ga and Zn count as bonded to O within 2.65, 2.35 and 2.5 Å, and to H within 2.45, 2.2 and 2.25, and H to O within 1.3. An initial-state shift can have the wrong sign beside a defect: in our first 450 or so defects, r²SCAN's hole added 0.4 to 1.0 eV at a hydroxyl, and took 0.3 to 1.0 eV from a metal with trapped electrons, 0.2 ± 0.1 from a hydride's metal and 0.1 ± 0.2 from an O beside a vacancy. Beside a charged defect that was alone, with no free carriers, the shifts would be roughly 0.2 eV higher for each positive charge and lower for each negative one, which can be 100% of them, and that isn't added. The few drawn atoms leave the zero of the shifts with a hole unsure by about 0.04 eV, or 8% of a shift of 0.5 eV. In five defects' cells, a cutoff of 600 eV or four k-points moved r²SCAN's shifts by at most 0.01 eV, or 2% of their mean size. Between gases, such shifts were within about 5% of those of PySCF with all electrons, though each metal had only two or three gases. No larger cell was tried, and no second code has repeated a film. Against hydroxyls' measured O 1s shifts in eight crystalline hydroxides and oxyhydroxides, r²SCAN's were 14% (0.16 eV) off on average, mostly too small, which passes our bar of 25%. LAK's and HSE06's were 12% off. In amorphous InGaZnO₄, ZnGa₂O₄ and ZnAl₂O₄, seven separations of O 1s from a metal's line, less the same in that metal's own oxide, were 92% (0.23 eV) off in r²SCAN, which misses that bar, though the sources themselves scatter by 0.1 to 0.3 eV. The shifts of metal–metal bonds in GaSe and InSe had the right sign and were 33% too small, but are too few for a test. No shift at a vacancy or a hydride was checked."], "members": [{"member": "cell 1, site 122, Ga 0 (4 O and 1 H)", "note": "Its form is of a sort that usually isn't the lowest at this charge.", "r²SCAN": -0.28, "LAK": -0.23, "HSE06": -0.31}, {"member": "cell 1, site 136, Ga 8 (5 O and 1 H)", "note": "Its form is of a sort that usually isn't the lowest at this charge.", "r²SCAN": -0.38, "LAK": -0.34, "HSE06": -0.4}, {"member": "cell 1, site 151, Ga 48 (4 O and 1 H)", "note": "Its form is of a sort that usually isn't the lowest at this charge.", "r²SCAN": -0.66, "LAK": -0.66, "HSE06": -0.7}, {"member": "cell 2, site 108, Ga 41 (3 O and 1 H)", "note": "Its form leaves a lasting rearrangement of the film. Its form is of a sort that usually isn't the lowest at this charge.", "r²SCAN": -0.01, "LAK": -0.04, "HSE06": -0.04}, {"member": "cell 2, site 115, Ga 21 (3 O and 1 H)", "note": "Its form is of a sort that usually isn't the lowest at this charge.", "r²SCAN": -0.23, "LAK": -0.21, "HSE06": -0.26}, {"member": "cell 2, site 131, Ga 50 (4 O and 1 H)", "note": "Its form is of a sort that usually isn't the lowest at this charge.", "r²SCAN": -0.3, "LAK": -0.25, "HSE06": -0.31}, {"member": "cell 2, site 161, Ga 26 (3 O and 1 H)", "note": "Its form leaves a lasting rearrangement of the film. Its form is of a sort that usually isn't the lowest at this charge.", "r²SCAN": 0.18, "LAK": 0.19}, {"member": "cell 3, site 145, Ga 59 (3 O and 1 H)", "note": "Its form is of a sort that usually isn't the lowest at this charge.", "r²SCAN": -0.04, "LAK": -0.07, "HSE06": -0.07}, {"member": "cell 3, site 147, Ga 20 (5 O and 1 H)", "note": "Its form is of a sort that usually isn't the lowest at this charge.", "r²SCAN": -0.55, "LAK": -0.53}, {"member": "cell 3, site 162, Ga 52 (4 O and 1 H)", "note": "Its form leaves a lasting rearrangement of the film. Its form is of a sort that usually isn't the lowest at this charge.", "r²SCAN": -0.61, "LAK": -0.61, "HSE06": -0.66}, {"member": "cell 3, site 92, Ga 33 (4 O and 1 H)", "note": "Its form is of a sort that usually isn't the lowest at this charge.", "r²SCAN": -0.02, "LAK": 0.02, "HSE06": -0.02}, {"member": "cell 4, site 130, Ga 3 (3 O and 1 H)", "note": "Its form is of a sort that usually isn't the lowest at this charge.", "LAK": 0.16, "HSE06": 0.16}, {"member": "cell 4, site 147, Ga 26 (4 O and 1 H)", "note": "Its form leaves a lasting rearrangement of the film. Its form is of a sort that usually isn't the lowest at this charge.", "r²SCAN": 0.21, "LAK": 0.28, "HSE06": 0.25}, {"note": "Its form leaves a lasting rearrangement of the film. Its form is of a sort that usually isn't the lowest at this charge.", "r²SCAN": -0.44, "LAK": -0.44, "HSE06": -0.48}, {"member": "cell 5, site 133, Ga 13 (3 O and 1 H)", "note": "Its form leaves a lasting rearrangement of the film. Its form is of a sort that usually isn't the lowest at this charge.", "r²SCAN": -0.31, "LAK": -0.35, "HSE06": -0.35}, {"member": "cell 5, site 145, Ga 44 (4 O and 1 H)", "note": "Its form is of a sort that usually isn't the lowest at this charge.", "r²SCAN": -0.42, "LAK": -0.45}, {"member": "cell 5, site 72, Ga 19 (3 O and 1 H)", "note": "Its form is of a sort that usually isn't the lowest at this charge.", "r²SCAN": 0.15, "LAK": 0.12}, {"member": "cell 5, site 85, Ga 5 (4 O and 1 H)", "note": "Its form leaves a lasting rearrangement of the film. Its form is of a sort that usually isn't the lowest at this charge.", "r²SCAN": -0.31, "LAK": -0.32, "HSE06": -0.33}, {"member": "cell 6, site 113, Ga 27 (4 O and 1 H)", "note": "Its form is of a sort that usually isn't the lowest at this charge.", "r²SCAN": -0.42, "LAK": -0.43, "HSE06": -0.43}, {"member": "cell 6, site 142, Ga 15 (3 O and 1 H)", "note": "Its form leaves a lasting rearrangement of the film. Its form is of a sort that usually isn't the lowest at this charge.", "r²SCAN": 0.01, "LAK": -0.02, "HSE06": -0.01}, {"member": "cell 7, site 167, Ga 58 (3 O and 1 H)", "note": "Its form leaves a lasting rearrangement of the film. Its form is of a sort that usually isn't the lowest at this charge.", "r²SCAN": -0.03, "LAK": -0.07, "HSE06": -0.04}, {"member": "cell 7, site 72, Ga 0 (4 O and 1 H)", "note": "Its form is of a sort that usually isn't the lowest at this charge.", "r²SCAN": -0.73, "LAK": -0.76, "HSE06": -0.77}, {"member": "cell 7, site 93, Ga 59 (4 O and 1 H)", "note": "Its form leaves a lasting rearrangement of the film. Its form is of a sort that usually isn't the lowest at this charge.", "r²SCAN": -0.3, "LAK": -0.34, "HSE06": -0.31}, {"member": "cell 8, site 133, Ga 51 (4 O and 1 H)", "note": "Its form is of a sort that usually isn't the lowest at this charge.", "r²SCAN": -0.31, "LAK": -0.25, "HSE06": -0.31}, {"member": "cell 8, site 146, Ga 47 (3 O and 1 H)", "note": "Its form is of a sort that usually isn't the lowest at this charge.", "r²SCAN": -0.35, "LAK": -0.32, "HSE06": -0.36}, {"member": "cell 8, site 161, Ga 58 (3 O and 1 H)", "note": "Its form is of a sort that usually isn't the lowest at this charge.", "r²SCAN": 0.27, "LAK": 0.29, "HSE06": 0.3}]}, {"quantity": "the Ga 2p shift of a metal with a share of the trapped electrons at charge −1 (with two electrons trapped on metals), with the hole, in eV", "methods_and_checks": ["Plane-wave PAW DFT in VASP 6.6.1, with the potentials In_d, Ga_d_GW, Zn, O and H, at 450 eV, in a periodic amorphous cell of about 72 metal atoms, made self-consistent at the one k-point (¼, ¼, ¼). Each run begins with a rough one in PBEsol, which in a charged cell gives a BRMIX warning, as it starts from neutral atoms. Every run is a single point at a structure that r²SCAN relaxed in our DFT code, in a cell that a learned potential had quenched. A defect's structure is a minimum from a search about one site. It needn't be the lowest there, nor its charge the stable one. The cell has one defect for about 100 O, and a uniform background cancels any charge. Its O are matched to the perfect film's by the least movement, which also names any vacant site, and a distance from the defect is from the nearest of that site and its H. r²SCAN and LAK are meta-GGAs, and HSE06 is a screened hybrid. A shift is a core electron's binding energy, as XPS sees it, less its element's mean in the perfect cell. An initial-state shift has no hole, and is that of the depth of r²SCAN's 1s level, for the metals too. A shift with the hole comes from the cost in total energy of taking an electron from one atom's O 1s, In 3d, Ga 2p or Zn 2p shell and out of the cell, while the valence electrons relax, without spin, and the atoms and the other core electrons are held. That cost less the 1s level's depth is set against its mean over eight O, or two atoms of that metal, drawn at random from the perfect cell, and the difference is added to the initial-state shift. A defect's cell is aligned with the perfect one on the levels of the half of the atoms that lie furthest from the defect. The atoms described are any hydroxyl's O, the nearest metal to any H on metal and, where electrons are trapped, the nearby metal or pair of metals whose spheres gain most s electrons in r²SCAN. Beside an H, those must also match the metals that hold the electrons in our DFT code. If that leaves no O or no metal, the most changed one is added, which is that within 4 Å whose 1s level the defect moves most, up or down. In, Ga and Zn count as bonded to O within 2.65, 2.35 and 2.5 Å, and to H within 2.45, 2.2 and 2.25, and H to O within 1.3. An initial-state shift can have the wrong sign beside a defect: in our first 450 or so defects, r²SCAN's hole added 0.4 to 1.0 eV at a hydroxyl, and took 0.3 to 1.0 eV from a metal with trapped electrons, 0.2 ± 0.1 from a hydride's metal and 0.1 ± 0.2 from an O beside a vacancy. Beside a charged defect that was alone, with no free carriers, the shifts would be roughly 0.2 eV higher for each positive charge and lower for each negative one, which can be 100% of them, and that isn't added. The few drawn atoms leave the zero of the shifts with a hole unsure by about 0.04 eV, or 8% of a shift of 0.5 eV. In five defects' cells, a cutoff of 600 eV or four k-points moved r²SCAN's shifts by at most 0.01 eV, or 2% of their mean size. Between gases, such shifts were within about 5% of those of PySCF with all electrons, though each metal had only two or three gases. No larger cell was tried, and no second code has repeated a film. Against hydroxyls' measured O 1s shifts in eight crystalline hydroxides and oxyhydroxides, r²SCAN's were 14% (0.16 eV) off on average, mostly too small, which passes our bar of 25%. LAK's and HSE06's were 12% off. In amorphous InGaZnO₄, ZnGa₂O₄ and ZnAl₂O₄, seven separations of O 1s from a metal's line, less the same in that metal's own oxide, were 92% (0.23 eV) off in r²SCAN, which misses that bar, though the sources themselves scatter by 0.1 to 0.3 eV. The shifts of metal–metal bonds in GaSe and InSe had the right sign and were 33% too small, but are too few for a test. No shift at a vacancy or a hydride was checked."], "members": [{"member": "cell 1, site 122, Ga 14 (4 O)", "note": "Its form leaves a lasting rearrangement of the film. Its form is of a sort that in HSE06 is almost never as stable as charge +1, except in Ga-rich films with no In.", "r²SCAN": 0.06, "LAK": 0.08, "HSE06": 0.05}, {"member": "cell 1, site 122, Ga 47 (3 O)", "note": "Its form leaves a lasting rearrangement of the film. Its form is of a sort that in HSE06 is almost never as stable as charge +1, except in Ga-rich films with no In.", "r²SCAN": -0.45, "HSE06": -0.48}, {"member": "cell 1, site 136, Ga 18 (3 O)", "note": "Its form lies over another that a wider search found at its site. Its form is of a sort that in HSE06 is almost never as stable as charge +1, except in Ga-rich films with no In.", "r²SCAN": -0.25, "LAK": -0.24, "HSE06": -0.28}, {"member": "cell 1, site 136, Ga 44 (3 O)", "note": "Its form lies over another that a wider search found at its site. Its form is of a sort that in HSE06 is almost never as stable as charge +1, except in Ga-rich films with no In.", "LAK": -0.55, "HSE06": -0.53}, {"member": "cell 1, site 136, from a search of the whole cell, Ga 46 (4 O)", "note": "Its form is of a sort that in HSE06 is almost never as stable as charge +1, except in Ga-rich films with no In.", "r²SCAN": -1.08, "LAK": -1.1, "HSE06": -1.19}, {"member": "cell 1, site 151, Ga 39 (3 O)", "note": "Its form is of a sort that in HSE06 is almost never as stable as charge +1, except in Ga-rich films with no In.", "r²SCAN": -0.85, "LAK": -0.87, "HSE06": -0.91}, {"member": "cell 1, site 154, Ga 59 (3 O)", "note": "Its form is shallow in r²SCAN, and may ionise in a larger cell. Its form leaves a lasting rearrangement of the film. Its form is of a sort that in HSE06 is almost never as stable as charge +1, except in Ga-rich films with no In.", "r²SCAN": -1.01, "LAK": -1.06, "HSE06": -1.12}, {"member": "cell 2, site 108, Ga 27 (3 O)", "note": "Its form leaves a lasting rearrangement of the film. Its form is of a sort that in HSE06 is almost never as stable as charge +1, except in Ga-rich films with no In.", "r²SCAN": -0.28, "LAK": -0.28, "HSE06": -0.31}, {"member": "cell 2, site 108, Ga 42 (3 O)", "note": "Its form leaves a lasting rearrangement of the film. Its form is of a sort that in HSE06 is almost never as stable as charge +1, except in Ga-rich films with no In.", "r²SCAN": -0.52, "LAK": -0.55, "HSE06": -0.56}, {"member": "cell 2, site 115, Ga 38 (3 O)", "note": "Its form is of a sort that in HSE06 is almost never as stable as charge +1, except in Ga-rich films with no In.", "LAK": -0.61, "HSE06": -0.64}, {"member": "cell 2, site 115, Ga 42 (3 O)", "note": "Its form is of a sort that in HSE06 is almost never as stable as charge +1, except in Ga-rich films with no In.", "r²SCAN": -0.85, "LAK": -0.88, "HSE06": -0.91}, {"member": "cell 2, site 131, Ga 41 (3 O)", "note": "Its form is of a sort that in HSE06 is almost never as stable as charge +1, except in Ga-rich films with no In.", "r²SCAN": -0.57}, {"member": "cell 2, site 161, Ga 33 (3 O)", "note": "Its form leaves a lasting rearrangement of the film. Its form is of a sort that in HSE06 is almost never as stable as charge +1, except in Ga-rich films with no In.", "r²SCAN": -0.97, "LAK": -0.96, "HSE06": -1.05}, {"member": "cell 3, site 145, Ga 59 (3 O)", "note": "Its form leaves a lasting rearrangement of the film. Its form is of a sort that in HSE06 is almost never as stable as charge +1, except in Ga-rich films with no In.", "r²SCAN": -0.75, "LAK": -0.78, "HSE06": -0.82}, {"member": "cell 3, site 147, Ga 27 (3 O)", "note": "Its form leaves a lasting rearrangement of the film. Its form lies over another that a wider search found at its site. Its form is of a sort that in HSE06 is almost never as stable as charge +1, except in Ga-rich films with no In.", "r²SCAN": -0.14, "HSE06": -0.16}, {"member": "cell 3, site 147, Ga 5 (3 O)", "note": "Its form leaves a lasting rearrangement of the film. Its form lies over another that a wider search found at its site. Its form is of a sort that in HSE06 is almost never as stable as charge +1, except in Ga-rich films with no In.", "r²SCAN": -0.16, "HSE06": -0.19}, {"member": "cell 3, site 162, Ga 59 (3 O)", "note": "Its form leaves a lasting rearrangement of the film. Its form is of a sort that in HSE06 is almost never as stable as charge +1, except in Ga-rich films with no In.", "r²SCAN": -0.28, "LAK": -0.29, "HSE06": -0.32}, {"member": "cell 3, site 92, Ga 38 (3 O)", "note": "Its form leaves a lasting rearrangement of the film. Its form is of a sort that in HSE06 is almost never as stable as charge +1, except in Ga-rich films with no In.", "r²SCAN": -0.61, "LAK": -0.64, "HSE06": -0.68}, {"member": "cell 4, site 130, Ga 24 (3 O)", "note": "Its form is of a sort that in HSE06 is almost never as stable as charge +1, except in Ga-rich films with no In.", "r²SCAN": -0.56, "HSE06": -0.62}, {"member": "cell 4, site 147, Ga 17 (3 O)", "note": "Its form lies over another that a wider search found at its site. Its form is of a sort that in HSE06 is almost never as stable as charge +1, except in Ga-rich films with no In.", "r²SCAN": -0.42, "LAK": -0.44}, {"member": "cell 4, site 147, Ga 25 (3 O)", "note": "Its form lies over another that a wider search found at its site. Its form is of a sort that in HSE06 is almost never as stable as charge +1, except in Ga-rich films with no In.", "r²SCAN": -0.4, "LAK": -0.45, "HSE06": -0.44}, {"member": "cell 4, site 147, from a search of the whole cell, Ga 7 (3 O)", "note": "Its form leaves a lasting rearrangement of the film. Its form is of a sort that in HSE06 is almost never as stable as charge +1, except in Ga-rich films with no In.", "r²SCAN": -0.53, "LAK": -0.55, "HSE06": -0.57}, {"member": "cell 4, site 147, from a search of the whole cell, Ga 9 (3 O)", "note": "Its form leaves a lasting rearrangement of the film. Its form is of a sort that in HSE06 is almost never as stable as charge +1, except in Ga-rich films with no In.", "r²SCAN": -0.18, "LAK": -0.18, "HSE06": -0.21}, {"note": "Its form leaves a lasting rearrangement of the film. Its form is of a sort that in HSE06 is almost never as stable as charge +1, except in Ga-rich films with no In.", "r²SCAN": -1.24, "LAK": -1.29, "HSE06": -1.31}, {"note": "Its form leaves a lasting rearrangement of the film. Its form is of a sort that in HSE06 is almost never as stable as charge +1, except in Ga-rich films with no In.", "LAK": -0.52, "HSE06": -0.55}, {"note": "Its form is of a sort that in HSE06 is almost never as stable as charge +1, except in Ga-rich films with no In.", "LAK": -0.6}, {"note": "Its form is of a sort that in HSE06 is almost never as stable as charge +1, except in Ga-rich films with no In."}, {"member": "cell 5, site 133, Ga 17 (3 O)", "note": "Its form leaves a lasting rearrangement of the film. Its form is of a sort that in HSE06 is almost never as stable as charge +1, except in Ga-rich films with no In.", "r²SCAN": -0.84, "LAK": -0.92, "HSE06": -0.89}, {"member": "cell 5, site 133, Ga 43 (3 O)", "note": "Its form leaves a lasting rearrangement of the film. Its form is of a sort that in HSE06 is almost never as stable as charge +1, except in Ga-rich films with no In.", "r²SCAN": -0.48, "LAK": -0.52, "HSE06": -0.53}, {"member": "cell 5, site 145, Ga 15 (3 O)", "note": "Its form leaves a lasting rearrangement of the film. Its form is of a sort that in HSE06 is almost never as stable as charge +1, except in Ga-rich films with no In.", "r²SCAN": -0.32, "LAK": -0.41, "HSE06": -0.35}, {"member": "cell 5, site 145, Ga 54 (3 O)", "note": "Its form leaves a lasting rearrangement of the film. Its form is of a sort that in HSE06 is almost never as stable as charge +1, except in Ga-rich films with no In.", "r²SCAN": -0.26, "LAK": -0.31, "HSE06": -0.29}, {"member": "cell 5, site 72, Ga 25 (3 O)", "note": "Its form is of a sort that in HSE06 is almost never as stable as charge +1, except in Ga-rich films with no In.", "r²SCAN": -0.4, "LAK": -0.44, "HSE06": -0.44}, {"member": "cell 5, site 85, Ga 34 (3 O)", "note": "Its form leaves a lasting rearrangement of the film. Its form is of a sort that in HSE06 is almost never as stable as charge +1, except in Ga-rich films with no In.", "r²SCAN": -0.41, "HSE06": -0.44}, {"member": "cell 6, site 113, Ga 35 (3 O)", "note": "Its form leaves a lasting rearrangement of the film. Its form is of a sort that in HSE06 is almost never as stable as charge +1, except in Ga-rich films with no In.", "r²SCAN": -0.23, "LAK": -0.28, "HSE06": -0.25}, {"member": "cell 6, site 113, Ga 54 (4 O)", "note": "Its form leaves a lasting rearrangement of the film. Its form is of a sort that in HSE06 is almost never as stable as charge +1, except in Ga-rich films with no In.", "r²SCAN": -0.43, "LAK": -0.48}, {"member": "cell 6, site 129, Ga 4 (3 O)", "note": "Its form is of a sort that in HSE06 is almost never as stable as charge +1, except in Ga-rich films with no In.", "r²SCAN": -0.77, "LAK": -0.85, "HSE06": -0.82}, {"member": "cell 6, site 129, Ga 8 (3 O)", "note": "Its form is of a sort that in HSE06 is almost never as stable as charge +1, except in Ga-rich films with no In.", "r²SCAN": -0.14, "LAK": -0.16}, {"member": "cell 6, site 141, Ga 22 (3 O)", "note": "Its form is of a sort that in HSE06 is almost never as stable as charge +1, except in Ga-rich films with no In.", "r²SCAN": -0.41, "LAK": -0.48, "HSE06": -0.44}, {"member": "cell 6, site 141, Ga 44 (3 O)", "note": "Its form is of a sort that in HSE06 is almost never as stable as charge +1, except in Ga-rich films with no In.", "r²SCAN": -0.66, "LAK": -0.73, "HSE06": -0.71}, {"member": "cell 6, site 142, Ga 4 (3 O)", "note": "Its form lies over another that a wider search found at its site. Its form is of a sort that in HSE06 is almost never as stable as charge +1, except in Ga-rich films with no In.", "r²SCAN": -0.65, "LAK": -0.72, "HSE06": -0.7}, {"member": "cell 6, site 142, Ga 8 (4 O)", "note": "Its form lies over another that a wider search found at its site. Its form is of a sort that in HSE06 is almost never as stable as charge +1, except in Ga-rich films with no In.", "r²SCAN": -0.38, "LAK": -0.4, "HSE06": -0.42}, {"member": "cell 6, site 142, from a search of the whole cell, Ga 4 (3 O)", "note": "Its form leaves a lasting rearrangement of the film. Its form is of a sort that in HSE06 is almost never as stable as charge +1, except in Ga-rich films with no In.", "r²SCAN": -0.87, "LAK": -0.95, "HSE06": -0.92}, {"member": "cell 6, site 142, from a search of the whole cell, Ga 8 (4 O)", "note": "Its form leaves a lasting rearrangement of the film. Its form is of a sort that in HSE06 is almost never as stable as charge +1, except in Ga-rich films with no In.", "r²SCAN": -0.44, "HSE06": -0.48}, {"member": "cell 7, site 167, Ga 58 (3 O)", "note": "Its form leaves a lasting rearrangement of the film. Its form is of a sort that in HSE06 is almost never as stable as charge +1, except in Ga-rich films with no In.", "r²SCAN": -0.27, "LAK": -0.3, "HSE06": -0.3}, {"member": "cell 7, site 171, Ga 44 (3 O)", "note": "Its form leaves a lasting rearrangement of the film. Its form is of a sort that in HSE06 is almost never as stable as charge +1, except in Ga-rich films with no In.", "HSE06": -0.6}, {"member": "cell 7, site 72, Ga 14 (3 O)", "note": "Its form leaves a lasting rearrangement of the film. Its form is of a sort that in HSE06 is almost never as stable as charge +1, except in Ga-rich films with no In.", "r²SCAN": -1.1, "LAK": -1.17, "HSE06": -1.18}, {"member": "cell 7, site 72, Ga 48 (3 O)", "note": "Its form leaves a lasting rearrangement of the film. Its form is of a sort that in HSE06 is almost never as stable as charge +1, except in Ga-rich films with no In.", "r²SCAN": -1.0, "LAK": -1.07, "HSE06": -1.06}, {"member": "cell 7, site 93, Ga 18 (3 O)", "note": "Its form leaves a lasting rearrangement of the film. Its form is of a sort that in HSE06 is almost never as stable as charge +1, except in Ga-rich films with no In.", "r²SCAN": -0.23, "LAK": -0.29, "HSE06": -0.26}, {"member": "cell 7, site 93, Ga 55 (3 O)", "note": "Its form leaves a lasting rearrangement of the film. Its form is of a sort that in HSE06 is almost never as stable as charge +1, except in Ga-rich films with no In.", "LAK": -0.22, "HSE06": -0.19}, {"member": "cell 8, site 132, Ga 40 (3 O)", "note": "Its form is of a sort that in HSE06 is almost never as stable as charge +1, except in Ga-rich films with no In.", "r²SCAN": -0.32, "LAK": -0.27, "HSE06": -0.34}, {"member": "cell 8, site 132, Ga 56 (3 O)", "note": "Its form is of a sort that in HSE06 is almost never as stable as charge +1, except in Ga-rich films with no In.", "r²SCAN": -0.06, "LAK": -0.01, "HSE06": -0.06}, {"member": "cell 8, site 133, Ga 21 (3 O)", "note": "Its form leaves a lasting rearrangement of the film. Its form lies over another that a wider search found at its site. Its form is of a sort that in HSE06 is almost never as stable as charge +1, except in Ga-rich films with no In.", "r²SCAN": -0.22, "LAK": -0.19, "HSE06": -0.23}, {"member": "cell 8, site 133, from a search of the whole cell, Ga 5 (4 O)", "note": "Its form is of a sort that in HSE06 is almost never as stable as charge +1, except in Ga-rich films with no In.", "r²SCAN": -0.98, "LAK": -0.98, "HSE06": -1.02}, {"member": "cell 8, site 133, from a search of the whole cell, Ga 6 (3 O)", "note": "Its form is of a sort that in HSE06 is almost never as stable as charge +1, except in Ga-rich films with no In.", "LAK": -0.41}, {"member": "cell 8, site 146, Ga 17 (3 O)", "note": "Its form is of a sort that in HSE06 is almost never as stable as charge +1, except in Ga-rich films with no In. Its form relaxes to another structure in HSE06.", "r²SCAN": -0.29, "LAK": -0.26, "HSE06": -0.3}, {"member": "cell 8, site 146, Ga 34 (3 O)", "note": "Its form is of a sort that in HSE06 is almost never as stable as charge +1, except in Ga-rich films with no In. Its form relaxes to another structure in HSE06.", "LAK": -0.52, "HSE06": -0.57}, {"member": "cell 8, site 161, Ga 58 (3 O)", "note": "Its form is of a sort that in HSE06 is almost never as stable as charge +1, except in Ga-rich films with no In.", "r²SCAN": -0.57, "LAK": -0.55, "HSE06": -0.6}]}, {"quantity": "the O 1s shift of the most changed O within 4 Å at charge −1, with the hole, in eV", "methods_and_checks": ["Plane-wave PAW DFT in VASP 6.6.1, with the potentials In_d, Ga_d_GW, Zn, O and H, at 450 eV, in a periodic amorphous cell of about 72 metal atoms, made self-consistent at the one k-point (¼, ¼, ¼). Each run begins with a rough one in PBEsol, which in a charged cell gives a BRMIX warning, as it starts from neutral atoms. Every run is a single point at a structure that r²SCAN relaxed in our DFT code, in a cell that a learned potential had quenched. A defect's structure is a minimum from a search about one site. It needn't be the lowest there, nor its charge the stable one. The cell has one defect for about 100 O, and a uniform background cancels any charge. Its O are matched to the perfect film's by the least movement, which also names any vacant site, and a distance from the defect is from the nearest of that site and its H. r²SCAN and LAK are meta-GGAs, and HSE06 is a screened hybrid. A shift is a core electron's binding energy, as XPS sees it, less its element's mean in the perfect cell. An initial-state shift has no hole, and is that of the depth of r²SCAN's 1s level, for the metals too. A shift with the hole comes from the cost in total energy of taking an electron from one atom's O 1s, In 3d, Ga 2p or Zn 2p shell and out of the cell, while the valence electrons relax, without spin, and the atoms and the other core electrons are held. That cost less the 1s level's depth is set against its mean over eight O, or two atoms of that metal, drawn at random from the perfect cell, and the difference is added to the initial-state shift. A defect's cell is aligned with the perfect one on the levels of the half of the atoms that lie furthest from the defect. The atoms described are any hydroxyl's O, the nearest metal to any H on metal and, where electrons are trapped, the nearby metal or pair of metals whose spheres gain most s electrons in r²SCAN. Beside an H, those must also match the metals that hold the electrons in our DFT code. If that leaves no O or no metal, the most changed one is added, which is that within 4 Å whose 1s level the defect moves most, up or down. In, Ga and Zn count as bonded to O within 2.65, 2.35 and 2.5 Å, and to H within 2.45, 2.2 and 2.25, and H to O within 1.3. An initial-state shift can have the wrong sign beside a defect: in our first 450 or so defects, r²SCAN's hole added 0.4 to 1.0 eV at a hydroxyl, and took 0.3 to 1.0 eV from a metal with trapped electrons, 0.2 ± 0.1 from a hydride's metal and 0.1 ± 0.2 from an O beside a vacancy. Beside a charged defect that was alone, with no free carriers, the shifts would be roughly 0.2 eV higher for each positive charge and lower for each negative one, which can be 100% of them, and that isn't added. The few drawn atoms leave the zero of the shifts with a hole unsure by about 0.04 eV, or 8% of a shift of 0.5 eV. In five defects' cells, a cutoff of 600 eV or four k-points moved r²SCAN's shifts by at most 0.01 eV, or 2% of their mean size. Between gases, such shifts were within about 5% of those of PySCF with all electrons, though each metal had only two or three gases. No larger cell was tried, and no second code has repeated a film. Against hydroxyls' measured O 1s shifts in eight crystalline hydroxides and oxyhydroxides, r²SCAN's were 14% (0.16 eV) off on average, mostly too small, which passes our bar of 25%. LAK's and HSE06's were 12% off. In amorphous InGaZnO₄, ZnGa₂O₄ and ZnAl₂O₄, seven separations of O 1s from a metal's line, less the same in that metal's own oxide, were 92% (0.23 eV) off in r²SCAN, which misses that bar, though the sources themselves scatter by 0.1 to 0.3 eV. The shifts of metal–metal bonds in GaSe and InSe had the right sign and were 33% too small, but are too few for a test. No shift at a vacancy or a hydride was checked."], "members": [{"member": "cell 1, site 122, O 159 (Ga2Zn)", "note": "Its form is of a sort that usually isn't the lowest at this charge.", "r²SCAN": -0.61, "LAK": -0.62, "HSE06": -0.65}, {"member": "cell 1, site 136, O 93 (Ga3)", "note": "Its form is of a sort that usually isn't the lowest at this charge.", "r²SCAN": -0.53, "LAK": -0.52, "HSE06": -0.55}, {"member": "cell 1, site 151, O 158 (Ga3)", "note": "Its form is of a sort that usually isn't the lowest at this charge.", "LAK": -0.52, "HSE06": -0.5}, {"member": "cell 1, site 154, O 96 (Ga3)", "note": "Its form leaves a lasting rearrangement of the film. Its form is of a sort that usually isn't the lowest at this charge.", "r²SCAN": -0.55, "LAK": -0.55, "HSE06": -0.56}, {"member": "cell 2, site 108, O 126 (Ga2Zn)", "note": "Its form leaves a lasting rearrangement of the film. Its form is of a sort that usually isn't the lowest at this charge.", "r²SCAN": -0.88, "LAK": -0.9, "HSE06": -0.9}, {"member": "cell 2, site 115, O 164 (Ga3)", "note": "Its form is of a sort that usually isn't the lowest at this charge.", "LAK": -0.61, "HSE06": -0.6}, {"member": "cell 2, site 131, O 131 (Ga2Zn)", "note": "Its form is of a sort that usually isn't the lowest at this charge.", "r²SCAN": -0.97, "LAK": -0.98, "HSE06": -1.02}, {"member": "cell 2, site 161, O 91 (Ga3)", "note": "Its form leaves a lasting rearrangement of the film. Its form is of a sort that usually isn't the lowest at this charge.", "r²SCAN": -0.2, "LAK": -0.22, "HSE06": -0.2}, {"member": "cell 3, site 145, O 153 (Ga3)", "note": "Its form is of a sort that usually isn't the lowest at this charge.", "r²SCAN": 0.73, "LAK": 0.75, "HSE06": 0.76}, {"member": "cell 3, site 147, O 156 (Ga2Zn)", "note": "Its form is of a sort that usually isn't the lowest at this charge.", "r²SCAN": -0.93, "LAK": -0.96, "HSE06": -0.95}, {"member": "cell 3, site 162, O 91 (Ga3Zn)", "note": "Its form leaves a lasting rearrangement of the film. Its form is of a sort that usually isn't the lowest at this charge.", "r²SCAN": -0.73, "LAK": -0.77, "HSE06": -0.75}, {"member": "cell 3, site 92, O 73 (Ga2)", "note": "Its form is of a sort that usually isn't the lowest at this charge.", "r²SCAN": -1.41, "LAK": -1.4, "HSE06": -1.45}, {"member": "cell 4, site 130, O 171 (Ga3)", "note": "Its form is of a sort that usually isn't the lowest at this charge.", "r²SCAN": 0.8, "LAK": 0.81, "HSE06": 0.83}, {"member": "cell 4, site 147, O 158 (Ga3)", "note": "Its form leaves a lasting rearrangement of the film. Its form is of a sort that usually isn't the lowest at this charge.", "r²SCAN": -0.07, "LAK": -0.06, "HSE06": -0.06}, {"note": "Its form is of a sort that usually isn't the lowest at this charge."}, {"note": "Its form leaves a lasting rearrangement of the film. Its form is of a sort that usually isn't the lowest at this charge.", "r²SCAN": -0.92, "LAK": -0.95, "HSE06": -0.94}, {"member": "cell 5, site 133, O 173 (Ga3)", "note": "Its form leaves a lasting rearrangement of the film. Its form is of a sort that usually isn't the lowest at this charge.", "LAK": -0.56, "HSE06": -0.6}, {"member": "cell 5, site 145, O 145 (Ga3)", "note": "Its form is of a sort that usually isn't the lowest at this charge.", "r²SCAN": -0.45, "LAK": -0.44}, {"member": "cell 5, site 72, O 137 (Ga3Zn)", "note": "Its form is of a sort that usually isn't the lowest at this charge.", "r²SCAN": 0.55, "HSE06": 0.56}, {"member": "cell 5, site 85, O 155 (Ga3)", "note": "Its form leaves a lasting rearrangement of the film. Its form is of a sort that usually isn't the lowest at this charge.", "r²SCAN": -0.7, "LAK": -0.71, "HSE06": -0.73}, {"member": "cell 6, site 113, O 73 (Ga2Zn)", "note": "Its form is of a sort that usually isn't the lowest at this charge.", "r²SCAN": -0.31, "LAK": -0.3, "HSE06": -0.32}, {"member": "cell 6, site 129, O 78 (Ga3)", "note": "Its form is of a sort that usually isn't the lowest at this charge.", "r²SCAN": -0.42, "LAK": -0.44, "HSE06": -0.41}, {"member": "cell 6, site 141, O 159 (Ga3)", "note": "Its form is of a sort that usually isn't the lowest at this charge.", "LAK": -0.52}, {"member": "cell 6, site 142, O 75 (Ga2Zn)", "note": "Its form leaves a lasting rearrangement of the film. Its form is of a sort that usually isn't the lowest at this charge.", "r²SCAN": -0.21, "LAK": -0.23, "HSE06": -0.22}, {"member": "cell 7, site 167, O 87 (Ga2Zn)", "note": "Its form leaves a lasting rearrangement of the film. Its form is of a sort that usually isn't the lowest at this charge.", "r²SCAN": -1.31, "LAK": -1.32, "HSE06": -1.35}, {"member": "cell 7, site 171, O 96 (Ga3Zn)", "note": "Its form is of a sort that usually isn't the lowest at this charge.", "r²SCAN": -1.08, "LAK": -1.11, "HSE06": -1.11}, {"member": "cell 7, site 72, O 168 (Ga3)", "note": "Its form is of a sort that usually isn't the lowest at this charge.", "r²SCAN": -0.6, "LAK": -0.6, "HSE06": -0.61}, {"member": "cell 7, site 93, O 124 (Ga3)", "note": "Its form leaves a lasting rearrangement of the film. Its form is of a sort that usually isn't the lowest at this charge.", "r²SCAN": -0.38, "LAK": -0.38, "HSE06": -0.37}, {"note": "Its form is of a sort that usually isn't the lowest at this charge.", "r²SCAN": -0.86, "LAK": -0.9, "HSE06": -0.9}, {"member": "cell 8, site 133, O 78 (Ga3)", "note": "Its form is of a sort that usually isn't the lowest at this charge.", "r²SCAN": -0.36, "LAK": -0.34, "HSE06": -0.39}, {"member": "cell 8, site 146, O 76 (Ga3Zn)", "note": "Its form is of a sort that usually isn't the lowest at this charge.", "r²SCAN": 0.21, "LAK": 0.22, "HSE06": 0.22}, {"member": "cell 8, site 161, O 148 (Ga2Zn)", "note": "Its form is of a sort that usually isn't the lowest at this charge.", "LAK": -0.67, "HSE06": -0.64}]}, {"quantity": "the O 1s shift of a hydroxyl's O at charge +1, with the hole, in eV", "methods_and_checks": ["Plane-wave PAW DFT in VASP 6.6.1, with the potentials In_d, Ga_d_GW, Zn, O and H, at 450 eV, in a periodic amorphous cell of about 72 metal atoms, made self-consistent at the one k-point (¼, ¼, ¼). Each run begins with a rough one in PBEsol, which in a charged cell gives a BRMIX warning, as it starts from neutral atoms. Every run is a single point at a structure that r²SCAN relaxed in our DFT code, in a cell that a learned potential had quenched. A defect's structure is a minimum from a search about one site. It needn't be the lowest there, nor its charge the stable one. The cell has one defect for about 100 O, and a uniform background cancels any charge. Its O are matched to the perfect film's by the least movement, which also names any vacant site, and a distance from the defect is from the nearest of that site and its H. r²SCAN and LAK are meta-GGAs, and HSE06 is a screened hybrid. A shift is a core electron's binding energy, as XPS sees it, less its element's mean in the perfect cell. An initial-state shift has no hole, and is that of the depth of r²SCAN's 1s level, for the metals too. A shift with the hole comes from the cost in total energy of taking an electron from one atom's O 1s, In 3d, Ga 2p or Zn 2p shell and out of the cell, while the valence electrons relax, without spin, and the atoms and the other core electrons are held. That cost less the 1s level's depth is set against its mean over eight O, or two atoms of that metal, drawn at random from the perfect cell, and the difference is added to the initial-state shift. A defect's cell is aligned with the perfect one on the levels of the half of the atoms that lie furthest from the defect. The atoms described are any hydroxyl's O, the nearest metal to any H on metal and, where electrons are trapped, the nearby metal or pair of metals whose spheres gain most s electrons in r²SCAN. Beside an H, those must also match the metals that hold the electrons in our DFT code. If that leaves no O or no metal, the most changed one is added, which is that within 4 Å whose 1s level the defect moves most, up or down. In, Ga and Zn count as bonded to O within 2.65, 2.35 and 2.5 Å, and to H within 2.45, 2.2 and 2.25, and H to O within 1.3. An initial-state shift can have the wrong sign beside a defect: in our first 450 or so defects, r²SCAN's hole added 0.4 to 1.0 eV at a hydroxyl, and took 0.3 to 1.0 eV from a metal with trapped electrons, 0.2 ± 0.1 from a hydride's metal and 0.1 ± 0.2 from an O beside a vacancy. Beside a charged defect that was alone, with no free carriers, the shifts would be roughly 0.2 eV higher for each positive charge and lower for each negative one, which can be 100% of them, and that isn't added. The few drawn atoms leave the zero of the shifts with a hole unsure by about 0.04 eV, or 8% of a shift of 0.5 eV. In five defects' cells, a cutoff of 600 eV or four k-points moved r²SCAN's shifts by at most 0.01 eV, or 2% of their mean size. Between gases, such shifts were within about 5% of those of PySCF with all electrons, though each metal had only two or three gases. No larger cell was tried, and no second code has repeated a film. Against hydroxyls' measured O 1s shifts in eight crystalline hydroxides and oxyhydroxides, r²SCAN's were 14% (0.16 eV) off on average, mostly too small, which passes our bar of 25%. LAK's and HSE06's were 12% off. In amorphous InGaZnO₄, ZnGa₂O₄ and ZnAl₂O₄, seven separations of O 1s from a metal's line, less the same in that metal's own oxide, were 92% (0.23 eV) off in r²SCAN, which misses that bar, though the sources themselves scatter by 0.1 to 0.3 eV. The shifts of metal–metal bonds in GaSe and InSe had the right sign and were 33% too small, but are too few for a test. No shift at a vacancy or a hydride was checked."], "members": [{"member": "cell 1, site 122, O 159 (Ga3)", "note": "Its form leaves a lasting rearrangement of the film.", "r²SCAN": 1.57, "LAK": 1.7, "HSE06": 1.57}, {"member": "cell 1, site 136, O 127 (Ga2)", "note": "Its form leaves a lasting rearrangement of the film.", "r²SCAN": 1.34, "LAK": 1.45, "HSE06": 1.36}, {"member": "cell 1, site 151, O 168 (Ga2)", "r²SCAN": 0.77, "LAK": 0.86, "HSE06": 0.75}, {"member": "cell 1, site 154, O 117 (GaZn)", "note": "Its form leaves a lasting rearrangement of the film.", "r²SCAN": 1.29, "LAK": 1.39, "HSE06": 1.29}, {"member": "cell 2, site 108, O 134 (Ga2)", "r²SCAN": 0.95, "LAK": 1.03, "HSE06": 0.95}, {"member": "cell 2, site 115, O 101 (Ga2)", "r²SCAN": 1.2, "LAK": 1.3, "HSE06": 1.2}, {"member": "cell 2, site 131, O 109 (Ga2)", "r²SCAN": 1.72, "LAK": 1.85, "HSE06": 1.76}, {"member": "cell 2, site 161, O 153 (Ga2Zn)", "r²SCAN": 1.43, "LAK": 1.53, "HSE06": 1.43}, {"member": "cell 3, site 145, O 94 (Ga2)", "note": "Its form leaves a lasting rearrangement of the film.", "r²SCAN": 1.44, "LAK": 1.56, "HSE06": 1.46}, {"member": "cell 3, site 147, O 173 (GaZn)", "r²SCAN": 1.09, "LAK": 1.23, "HSE06": 1.12}, {"member": "cell 3, site 162, O 166 (Ga2)", "r²SCAN": 1.1, "LAK": 1.22, "HSE06": 1.11}, {"member": "cell 3, site 92, O 90 (Ga2)", "r²SCAN": 2.41, "LAK": 2.55, "HSE06": 2.47}, {"member": "cell 4, site 130, O 90 (Ga2)", "note": "Its form lies over another that a wider search found at its site.", "r²SCAN": 1.72, "LAK": 1.83, "HSE06": 1.76}, {"member": "cell 4, site 147, O 137 (Ga2)", "note": "Its form lies over another that a wider search found at its site.", "r²SCAN": 1.63, "LAK": 1.77, "HSE06": 1.66}, {"r²SCAN": 1.04, "LAK": 1.18, "HSE06": 1.05}, {"note": "Its form lies over another that a wider search found at its site.", "r²SCAN": 1.38, "LAK": 1.52, "HSE06": 1.41}, {"note": "Its form leaves a lasting rearrangement of the film.", "r²SCAN": 1.03, "LAK": 1.11, "HSE06": 1.05}, {"member": "cell 5, site 133, O 116 (Ga2Zn)", "note": "Its form leaves a lasting rearrangement of the film.", "r²SCAN": 1.14, "LAK": 1.26, "HSE06": 1.13}, {"member": "cell 5, site 145, O 86 (Ga2)", "r²SCAN": 2.06, "LAK": 2.21, "HSE06": 2.1}, {"member": "cell 5, site 72, O 77 (Ga2)", "r²SCAN": 1.91, "LAK": 2.04, "HSE06": 1.95}, {"member": "cell 5, site 85, O 135 (Ga2)", "r²SCAN": 0.91, "LAK": 1.01, "HSE06": 0.93}, {"member": "cell 6, site 113, O 168 (GaZn2)", "r²SCAN": 1.2, "LAK": 1.29, "HSE06": 1.21}, {"member": "cell 6, site 129, O 95 (Ga2)", "r²SCAN": 1.29, "LAK": 1.42, "HSE06": 1.31}, {"member": "cell 6, site 141, O 108 (Ga2)", "r²SCAN": 1.88, "LAK": 1.98, "HSE06": 1.93}, {"member": "cell 6, site 142, O 155 (Ga2Zn)", "r²SCAN": 1.33, "LAK": 1.46, "HSE06": 1.37}, {"member": "cell 7, site 167, O 143 (Ga2)", "r²SCAN": 2.09, "LAK": 2.24, "HSE06": 2.14}, {"member": "cell 7, site 171, O 148 (Ga2)", "note": "Its form leaves a lasting rearrangement of the film.", "r²SCAN": 1.87, "LAK": 1.99, "HSE06": 1.93}, {"member": "cell 7, site 72, O 99 (Ga2)", "note": "Its form leaves a lasting rearrangement of the film.", "r²SCAN": 0.93, "LAK": 1.06, "HSE06": 0.96}, {"member": "cell 7, site 93, O 130 (Ga2)", "r²SCAN": 1.13, "LAK": 1.23, "HSE06": 1.15}, {"member": "cell 8, site 132, O 130 (Ga2)", "r²SCAN": 1.99, "LAK": 2.1, "HSE06": 2.02}, {"member": "cell 8, site 133, O 140 (Ga2)", "note": "Its form lies over another that a wider search found at its site.", "r²SCAN": 1.57, "LAK": 1.72, "HSE06": 1.6}, {"member": "cell 8, site 146, O 112 (GaZn)", "r²SCAN": 1.66, "LAK": 1.75, "HSE06": 1.69}, {"member": "cell 8, site 161, O 148 (GaZn)", "r²SCAN": 0.62, "LAK": 0.71, "HSE06": 0.62}], "agreement": {"margin": 0.05, "all methods": {"on_each_member's_sign": {"agree": 33, "disagree": 0}, "on_each_pair's_order": {"agree": 489, "disagree": 0, "too_close_to_tell": 39}}, "LAK against r²SCAN": {"on_each_member's_sign": {"agree": 33, "disagree": 0}, "on_each_pair's_order": {"agree": 490, "disagree": 0, "too_close_to_tell": 38}, "mean_difference": 0.117, "mean_absolute_difference_as_percent_of_the_mean_size": 8.3, "mean_absolute_difference_in_changes_between_members_as_percent_of_their_mean_size": 5.1}, "HSE06 against r²SCAN": {"on_each_member's_sign": {"agree": 33, "disagree": 0}, "on_each_pair's_order": {"agree": 497, "disagree": 0, "too_close_to_tell": 31}, "mean_difference": 0.0227, "mean_absolute_difference_as_percent_of_the_mean_size": 1.7, "mean_absolute_difference_in_changes_between_members_as_percent_of_their_mean_size": 4.7}}}, {"quantity": "the O 1s shift of a hydroxyl's O at charge −1 (with two electrons trapped on metals), with the hole, in eV", "methods_and_checks": ["Plane-wave PAW DFT in VASP 6.6.1, with the potentials In_d, Ga_d_GW, Zn, O and H, at 450 eV, in a periodic amorphous cell of about 72 metal atoms, made self-consistent at the one k-point (¼, ¼, ¼). Each run begins with a rough one in PBEsol, which in a charged cell gives a BRMIX warning, as it starts from neutral atoms. Every run is a single point at a structure that r²SCAN relaxed in our DFT code, in a cell that a learned potential had quenched. A defect's structure is a minimum from a search about one site. It needn't be the lowest there, nor its charge the stable one. The cell has one defect for about 100 O, and a uniform background cancels any charge. Its O are matched to the perfect film's by the least movement, which also names any vacant site, and a distance from the defect is from the nearest of that site and its H. r²SCAN and LAK are meta-GGAs, and HSE06 is a screened hybrid. A shift is a core electron's binding energy, as XPS sees it, less its element's mean in the perfect cell. An initial-state shift has no hole, and is that of the depth of r²SCAN's 1s level, for the metals too. A shift with the hole comes from the cost in total energy of taking an electron from one atom's O 1s, In 3d, Ga 2p or Zn 2p shell and out of the cell, while the valence electrons relax, without spin, and the atoms and the other core electrons are held. That cost less the 1s level's depth is set against its mean over eight O, or two atoms of that metal, drawn at random from the perfect cell, and the difference is added to the initial-state shift. A defect's cell is aligned with the perfect one on the levels of the half of the atoms that lie furthest from the defect. The atoms described are any hydroxyl's O, the nearest metal to any H on metal and, where electrons are trapped, the nearby metal or pair of metals whose spheres gain most s electrons in r²SCAN. Beside an H, those must also match the metals that hold the electrons in our DFT code. If that leaves no O or no metal, the most changed one is added, which is that within 4 Å whose 1s level the defect moves most, up or down. In, Ga and Zn count as bonded to O within 2.65, 2.35 and 2.5 Å, and to H within 2.45, 2.2 and 2.25, and H to O within 1.3. An initial-state shift can have the wrong sign beside a defect: in our first 450 or so defects, r²SCAN's hole added 0.4 to 1.0 eV at a hydroxyl, and took 0.3 to 1.0 eV from a metal with trapped electrons, 0.2 ± 0.1 from a hydride's metal and 0.1 ± 0.2 from an O beside a vacancy. Beside a charged defect that was alone, with no free carriers, the shifts would be roughly 0.2 eV higher for each positive charge and lower for each negative one, which can be 100% of them, and that isn't added. The few drawn atoms leave the zero of the shifts with a hole unsure by about 0.04 eV, or 8% of a shift of 0.5 eV. In five defects' cells, a cutoff of 600 eV or four k-points moved r²SCAN's shifts by at most 0.01 eV, or 2% of their mean size. Between gases, such shifts were within about 5% of those of PySCF with all electrons, though each metal had only two or three gases. No larger cell was tried, and no second code has repeated a film. Against hydroxyls' measured O 1s shifts in eight crystalline hydroxides and oxyhydroxides, r²SCAN's were 14% (0.16 eV) off on average, mostly too small, which passes our bar of 25%. LAK's and HSE06's were 12% off. In amorphous InGaZnO₄, ZnGa₂O₄ and ZnAl₂O₄, seven separations of O 1s from a metal's line, less the same in that metal's own oxide, were 92% (0.23 eV) off in r²SCAN, which misses that bar, though the sources themselves scatter by 0.1 to 0.3 eV. The shifts of metal–metal bonds in GaSe and InSe had the right sign and were 33% too small, but are too few for a test. No shift at a vacancy or a hydride was checked."], "members": [{"member": "cell 1, site 122, O 84 (Ga2)", "note": "Its form leaves a lasting rearrangement of the film. Its form is of a sort that in HSE06 is almost never as stable as charge +1, except in Ga-rich films with no In.", "r²SCAN": 1.56, "LAK": 1.71, "HSE06": 1.58}, {"member": "cell 1, site 136, O 93 (Ga2)", "note": "Its form lies over another that a wider search found at its site. Its form is of a sort that in HSE06 is almost never as stable as charge +1, except in Ga-rich films with no In.", "r²SCAN": 1.66, "LAK": 1.78, "HSE06": 1.68}, {"member": "cell 1, site 136, from a search of the whole cell, O 133 (GaZn2)", "note": "Its form is of a sort that in HSE06 is almost never as stable as charge +1, except in Ga-rich films with no In.", "r²SCAN": 0.97, "LAK": 1.04, "HSE06": 0.92}, {"member": "cell 1, site 151, O 92 (GaZn)", "note": "Its form is of a sort that in HSE06 is almost never as stable as charge +1, except in Ga-rich films with no In.", "r²SCAN": 0.65, "LAK": 0.75, "HSE06": 0.62}, {"member": "cell 1, site 154, O 109 (Ga2)", "note": "Its form is shallow in r²SCAN, and may ionise in a larger cell. Its form leaves a lasting rearrangement of the film. Its form is of a sort that in HSE06 is almost never as stable as charge +1, except in Ga-rich films with no In.", "r²SCAN": 1.57, "LAK": 1.69, "HSE06": 1.58}, {"member": "cell 2, site 108, O 104 (GaZn)", "note": "Its form leaves a lasting rearrangement of the film. Its form is of a sort that in HSE06 is almost never as stable as charge +1, except in Ga-rich films with no In.", "r²SCAN": -0.14, "LAK": -0.06}, {"member": "cell 2, site 115, O 134 (Ga2)", "note": "Its form is of a sort that in HSE06 is almost never as stable as charge +1, except in Ga-rich films with no In.", "r²SCAN": 0.4, "LAK": 0.5, "HSE06": 0.38}, {"member": "cell 2, site 131, O 98 (Ga3)", "note": "Its form is of a sort that in HSE06 is almost never as stable as charge +1, except in Ga-rich films with no In.", "r²SCAN": 1.69, "LAK": 1.79, "HSE06": 1.72}, {"member": "cell 2, site 161, O 153 (GaZn)", "note": "Its form leaves a lasting rearrangement of the film. Its form is of a sort that in HSE06 is almost never as stable as charge +1, except in Ga-rich films with no In.", "r²SCAN": 0.36, "HSE06": 0.33}, {"member": "cell 3, site 145, O 94 (Ga2)", "note": "Its form leaves a lasting rearrangement of the film. Its form is of a sort that in HSE06 is almost never as stable as charge +1, except in Ga-rich films with no In.", "r²SCAN": 0.88, "LAK": 0.98, "HSE06": 0.89}, {"member": "cell 3, site 147, O 86 (Ga2)", "note": "Its form leaves a lasting rearrangement of the film. Its form lies over another that a wider search found at its site. Its form is of a sort that in HSE06 is almost never as stable as charge +1, except in Ga-rich films with no In.", "r²SCAN": 0.92, "LAK": 1.05, "HSE06": 0.92}, {"member": "cell 3, site 162, O 94 (Ga2)", "note": "Its form leaves a lasting rearrangement of the film. Its form is of a sort that in HSE06 is almost never as stable as charge +1, except in Ga-rich films with no In.", "LAK": 0.69}, {"member": "cell 3, site 92, O 130 (Ga2)", "note": "Its form leaves a lasting rearrangement of the film. Its form is of a sort that in HSE06 is almost never as stable as charge +1, except in Ga-rich films with no In.", "r²SCAN": 1.07, "LAK": 1.12, "HSE06": 1.07}, {"member": "cell 4, site 130, O 119 (Ga2Zn)", "note": "Its form is of a sort that in HSE06 is almost never as stable as charge +1, except in Ga-rich films with no In.", "r²SCAN": 0.75, "LAK": 0.83, "HSE06": 0.74}, {"member": "cell 4, site 147, O 158 (GaZn)", "note": "Its form lies over another that a wider search found at its site. Its form is of a sort that in HSE06 is almost never as stable as charge +1, except in Ga-rich films with no In.", "r²SCAN": 0.7, "LAK": 0.83, "HSE06": 0.71}, {"member": "cell 4, site 147, from a search of the whole cell, O 149 (GaZn)", "note": "Its form leaves a lasting rearrangement of the film. Its form is of a sort that in HSE06 is almost never as stable as charge +1, except in Ga-rich films with no In.", "r²SCAN": 0.82, "LAK": 0.96, "HSE06": 0.81}, {"note": "Its form leaves a lasting rearrangement of the film. Its form is of a sort that in HSE06 is almost never as stable as charge +1, except in Ga-rich films with no In.", "r²SCAN": 0.16, "LAK": 0.24, "HSE06": 0.15}, {"note": "Its form is of a sort that in HSE06 is almost never as stable as charge +1, except in Ga-rich films with no In."}, {"member": "cell 5, site 133, O 160 (Ga2)", "note": "Its form leaves a lasting rearrangement of the film. Its form is of a sort that in HSE06 is almost never as stable as charge +1, except in Ga-rich films with no In.", "r²SCAN": 0.41, "LAK": 0.55, "HSE06": 0.4}, {"member": "cell 5, site 145, O 145 (Ga2)", "note": "Its form leaves a lasting rearrangement of the film. Its form is of a sort that in HSE06 is almost never as stable as charge +1, except in Ga-rich films with no In.", "r²SCAN": 1.38, "LAK": 1.51, "HSE06": 1.39}, {"member": "cell 5, site 72, O 77 (Ga2)", "note": "Its form is of a sort that in HSE06 is almost never as stable as charge +1, except in Ga-rich films with no In.", "r²SCAN": 0.02, "LAK": 0.12, "HSE06": -0.03}, {"note": "Its form leaves a lasting rearrangement of the film. Its form is of a sort that in HSE06 is almost never as stable as charge +1, except in Ga-rich films with no In.", "r²SCAN": 0.61, "LAK": 0.72, "HSE06": 0.61}, {"member": "cell 6, site 113, O 168 (GaZn2)", "note": "Its form leaves a lasting rearrangement of the film. Its form is of a sort that in HSE06 is almost never as stable as charge +1, except in Ga-rich films with no In.", "r²SCAN": 1.02, "LAK": 1.09, "HSE06": 1.02}, {"member": "cell 6, site 129, O 127 (GaZn)", "note": "Its form is of a sort that in HSE06 is almost never as stable as charge +1, except in Ga-rich films with no In.", "r²SCAN": 0.6, "LAK": 0.72}, {"member": "cell 6, site 141, O 108 (Ga2)", "note": "Its form is of a sort that in HSE06 is almost never as stable as charge +1, except in Ga-rich films with no In.", "r²SCAN": 0.97, "LAK": 1.11, "HSE06": 0.99}, {"member": "cell 6, site 142, O 82 (Ga2)", "note": "Its form lies over another that a wider search found at its site. Its form is of a sort that in HSE06 is almost never as stable as charge +1, except in Ga-rich films with no In.", "r²SCAN": 0.8, "LAK": 0.88, "HSE06": 0.81}, {"member": "cell 6, site 142, from a search of the whole cell, O 155 (Ga2Zn)", "note": "Its form leaves a lasting rearrangement of the film. Its form is of a sort that in HSE06 is almost never as stable as charge +1, except in Ga-rich films with no In.", "r²SCAN": 0.78, "LAK": 0.86, "HSE06": 0.79}, {"member": "cell 7, site 167, O 143 (Ga2)", "note": "Its form leaves a lasting rearrangement of the film. Its form is of a sort that in HSE06 is almost never as stable as charge +1, except in Ga-rich films with no In.", "r²SCAN": 1.24, "LAK": 1.37, "HSE06": 1.26}, {"member": "cell 7, site 171, O 142 (Ga2Zn)", "note": "Its form leaves a lasting rearrangement of the film. Its form is of a sort that in HSE06 is almost never as stable as charge +1, except in Ga-rich films with no In.", "r²SCAN": 0.32, "LAK": 0.42, "HSE06": 0.3}, {"member": "cell 7, site 72, O 75 (Ga2)", "note": "Its form leaves a lasting rearrangement of the film. Its form is of a sort that in HSE06 is almost never as stable as charge +1, except in Ga-rich films with no In.", "r²SCAN": 0.7, "LAK": 0.83, "HSE06": 0.69}, {"member": "cell 7, site 93, O 121 (Ga2)", "note": "Its form leaves a lasting rearrangement of the film. Its form is of a sort that in HSE06 is almost never as stable as charge +1, except in Ga-rich films with no In.", "r²SCAN": 0.93, "LAK": 1.07, "HSE06": 0.96}, {"member": "cell 8, site 132, O 119 (Ga2Zn)", "note": "Its form is of a sort that in HSE06 is almost never as stable as charge +1, except in Ga-rich films with no In.", "LAK": 0.57, "HSE06": 0.48}, {"member": "cell 8, site 133, O 142 (Ga2Zn)", "note": "Its form leaves a lasting rearrangement of the film. Its form lies over another that a wider search found at its site. Its form is of a sort that in HSE06 is almost never as stable as charge +1, except in Ga-rich films with no In.", "r²SCAN": 1.44, "LAK": 1.54, "HSE06": 1.46}, {"member": "cell 8, site 133, from a search of the whole cell, O 142 (GaZn)", "note": "Its form is of a sort that in HSE06 is almost never as stable as charge +1, except in Ga-rich films with no In.", "r²SCAN": 0.85, "LAK": 0.96, "HSE06": 0.84}, {"member": "cell 8, site 146, O 105 (Ga2)", "note": "Its form is of a sort that in HSE06 is almost never as stable as charge +1, except in Ga-rich films with no In. Its form relaxes to another structure in HSE06.", "r²SCAN": -0.12, "LAK": -0.02, "HSE06": -0.14}, {"member": "cell 8, site 161, O 148 (Ga2)", "note": "Its form is of a sort that in HSE06 is almost never as stable as charge +1, except in Ga-rich films with no In.", "r²SCAN": 0.67, "LAK": 0.75, "HSE06": 0.68}]}, {"quantity": "the Zn 2p shift of the most changed metal within 4 Å at charge +1, with the hole, in eV", "methods_and_checks": ["Plane-wave PAW DFT in VASP 6.6.1, with the potentials In_d, Ga_d_GW, Zn, O and H, at 450 eV, in a periodic amorphous cell of about 72 metal atoms, made self-consistent at the one k-point (¼, ¼, ¼). Each run begins with a rough one in PBEsol, which in a charged cell gives a BRMIX warning, as it starts from neutral atoms. Every run is a single point at a structure that r²SCAN relaxed in our DFT code, in a cell that a learned potential had quenched. A defect's structure is a minimum from a search about one site. It needn't be the lowest there, nor its charge the stable one. The cell has one defect for about 100 O, and a uniform background cancels any charge. Its O are matched to the perfect film's by the least movement, which also names any vacant site, and a distance from the defect is from the nearest of that site and its H. r²SCAN and LAK are meta-GGAs, and HSE06 is a screened hybrid. A shift is a core electron's binding energy, as XPS sees it, less its element's mean in the perfect cell. An initial-state shift has no hole, and is that of the depth of r²SCAN's 1s level, for the metals too. A shift with the hole comes from the cost in total energy of taking an electron from one atom's O 1s, In 3d, Ga 2p or Zn 2p shell and out of the cell, while the valence electrons relax, without spin, and the atoms and the other core electrons are held. That cost less the 1s level's depth is set against its mean over eight O, or two atoms of that metal, drawn at random from the perfect cell, and the difference is added to the initial-state shift. A defect's cell is aligned with the perfect one on the levels of the half of the atoms that lie furthest from the defect. The atoms described are any hydroxyl's O, the nearest metal to any H on metal and, where electrons are trapped, the nearby metal or pair of metals whose spheres gain most s electrons in r²SCAN. Beside an H, those must also match the metals that hold the electrons in our DFT code. If that leaves no O or no metal, the most changed one is added, which is that within 4 Å whose 1s level the defect moves most, up or down. In, Ga and Zn count as bonded to O within 2.65, 2.35 and 2.5 Å, and to H within 2.45, 2.2 and 2.25, and H to O within 1.3. An initial-state shift can have the wrong sign beside a defect: in our first 450 or so defects, r²SCAN's hole added 0.4 to 1.0 eV at a hydroxyl, and took 0.3 to 1.0 eV from a metal with trapped electrons, 0.2 ± 0.1 from a hydride's metal and 0.1 ± 0.2 from an O beside a vacancy. Beside a charged defect that was alone, with no free carriers, the shifts would be roughly 0.2 eV higher for each positive charge and lower for each negative one, which can be 100% of them, and that isn't added. The few drawn atoms leave the zero of the shifts with a hole unsure by about 0.04 eV, or 8% of a shift of 0.5 eV. In five defects' cells, a cutoff of 600 eV or four k-points moved r²SCAN's shifts by at most 0.01 eV, or 2% of their mean size. Between gases, such shifts were within about 5% of those of PySCF with all electrons, though each metal had only two or three gases. No larger cell was tried, and no second code has repeated a film. Against hydroxyls' measured O 1s shifts in eight crystalline hydroxides and oxyhydroxides, r²SCAN's were 14% (0.16 eV) off on average, mostly too small, which passes our bar of 25%. LAK's and HSE06's were 12% off. In amorphous InGaZnO₄, ZnGa₂O₄ and ZnAl₂O₄, seven separations of O 1s from a metal's line, less the same in that metal's own oxide, were 92% (0.23 eV) off in r²SCAN, which misses that bar, though the sources themselves scatter by 0.1 to 0.3 eV. The shifts of metal–metal bonds in GaSe and InSe had the right sign and were 33% too small, but are too few for a test. No shift at a vacancy or a hydride was checked."], "members": [{"member": "cell 1, site 122, Zn 71 (4 O)", "note": "Its form leaves a lasting rearrangement of the film.", "r²SCAN": -0.55, "LAK": -0.57, "HSE06": -0.56}, {"member": "cell 1, site 151, Zn 63 (3 O)", "r²SCAN": 0.62, "HSE06": 0.68}, {"member": "cell 1, site 154, Zn 63 (5 O)", "note": "Its form leaves a lasting rearrangement of the film.", "r²SCAN": -0.21, "LAK": -0.18, "HSE06": -0.21}, {"member": "cell 2, site 131, Zn 60 (3 O)", "r²SCAN": 0.97, "LAK": 0.99, "HSE06": 1.05}, {"member": "cell 3, site 147, Zn 64 (4 O)", "r²SCAN": 0.64, "LAK": 0.66, "HSE06": 0.67}, {"member": "cell 3, site 162, Zn 71 (4 O)", "r²SCAN": 0.66, "LAK": 0.65, "HSE06": 0.68}, {"note": "Its form leaves a lasting rearrangement of the film.", "LAK": -0.5, "HSE06": -0.48}, {"member": "cell 5, site 133, Zn 69 (4 O)", "note": "Its form leaves a lasting rearrangement of the film.", "r²SCAN": -0.02, "LAK": -0.05, "HSE06": -0.03}, {"member": "cell 5, site 85, Zn 60 (3 O)", "r²SCAN": 0.67, "LAK": 0.68, "HSE06": 0.72}, {"member": "cell 6, site 142, Zn 63 (5 O)", "r²SCAN": 0.21, "LAK": 0.23, "HSE06": 0.23}, {"member": "cell 8, site 161, Zn 65 (4 O)", "r²SCAN": -0.05, "LAK": -0.05, "HSE06": -0.05}]}, {"quantity": "the Ga 2p shift of the most changed metal within 4 Å at charge +1, with the hole, in eV", "methods_and_checks": ["Plane-wave PAW DFT in VASP 6.6.1, with the potentials In_d, Ga_d_GW, Zn, O and H, at 450 eV, in a periodic amorphous cell of about 72 metal atoms, made self-consistent at the one k-point (¼, ¼, ¼). Each run begins with a rough one in PBEsol, which in a charged cell gives a BRMIX warning, as it starts from neutral atoms. Every run is a single point at a structure that r²SCAN relaxed in our DFT code, in a cell that a learned potential had quenched. A defect's structure is a minimum from a search about one site. It needn't be the lowest there, nor its charge the stable one. The cell has one defect for about 100 O, and a uniform background cancels any charge. Its O are matched to the perfect film's by the least movement, which also names any vacant site, and a distance from the defect is from the nearest of that site and its H. r²SCAN and LAK are meta-GGAs, and HSE06 is a screened hybrid. A shift is a core electron's binding energy, as XPS sees it, less its element's mean in the perfect cell. An initial-state shift has no hole, and is that of the depth of r²SCAN's 1s level, for the metals too. A shift with the hole comes from the cost in total energy of taking an electron from one atom's O 1s, In 3d, Ga 2p or Zn 2p shell and out of the cell, while the valence electrons relax, without spin, and the atoms and the other core electrons are held. That cost less the 1s level's depth is set against its mean over eight O, or two atoms of that metal, drawn at random from the perfect cell, and the difference is added to the initial-state shift. A defect's cell is aligned with the perfect one on the levels of the half of the atoms that lie furthest from the defect. The atoms described are any hydroxyl's O, the nearest metal to any H on metal and, where electrons are trapped, the nearby metal or pair of metals whose spheres gain most s electrons in r²SCAN. Beside an H, those must also match the metals that hold the electrons in our DFT code. If that leaves no O or no metal, the most changed one is added, which is that within 4 Å whose 1s level the defect moves most, up or down. In, Ga and Zn count as bonded to O within 2.65, 2.35 and 2.5 Å, and to H within 2.45, 2.2 and 2.25, and H to O within 1.3. An initial-state shift can have the wrong sign beside a defect: in our first 450 or so defects, r²SCAN's hole added 0.4 to 1.0 eV at a hydroxyl, and took 0.3 to 1.0 eV from a metal with trapped electrons, 0.2 ± 0.1 from a hydride's metal and 0.1 ± 0.2 from an O beside a vacancy. Beside a charged defect that was alone, with no free carriers, the shifts would be roughly 0.2 eV higher for each positive charge and lower for each negative one, which can be 100% of them, and that isn't added. The few drawn atoms leave the zero of the shifts with a hole unsure by about 0.04 eV, or 8% of a shift of 0.5 eV. In five defects' cells, a cutoff of 600 eV or four k-points moved r²SCAN's shifts by at most 0.01 eV, or 2% of their mean size. Between gases, such shifts were within about 5% of those of PySCF with all electrons, though each metal had only two or three gases. No larger cell was tried, and no second code has repeated a film. Against hydroxyls' measured O 1s shifts in eight crystalline hydroxides and oxyhydroxides, r²SCAN's were 14% (0.16 eV) off on average, mostly too small, which passes our bar of 25%. LAK's and HSE06's were 12% off. In amorphous InGaZnO₄, ZnGa₂O₄ and ZnAl₂O₄, seven separations of O 1s from a metal's line, less the same in that metal's own oxide, were 92% (0.23 eV) off in r²SCAN, which misses that bar, though the sources themselves scatter by 0.1 to 0.3 eV. The shifts of metal–metal bonds in GaSe and InSe had the right sign and were 33% too small, but are too few for a test. No shift at a vacancy or a hydride was checked."], "members": [{"member": "cell 1, site 136, Ga 4 (5 O)", "note": "Its form leaves a lasting rearrangement of the film.", "r²SCAN": -0.02, "LAK": 0.0, "HSE06": 0.0}, {"member": "cell 2, site 108, Ga 12 (5 O)", "r²SCAN": -0.09, "LAK": -0.09, "HSE06": -0.09}, {"member": "cell 2, site 115, Ga 58 (4 O)", "r²SCAN": 0.36, "LAK": 0.37, "HSE06": 0.37}, {"member": "cell 2, site 161, Ga 33 (5 O)", "LAK": 0.52}, {"member": "cell 3, site 145, Ga 48 (4 O)", "note": "Its form leaves a lasting rearrangement of the film.", "r²SCAN": 0.27, "LAK": 0.25, "HSE06": 0.28}, {"member": "cell 3, site 92, Ga 51 (4 O)", "r²SCAN": 0.52, "LAK": 0.53, "HSE06": 0.53}, {"member": "cell 4, site 130, Ga 55 (4 O)", "note": "Its form lies over another that a wider search found at its site.", "r²SCAN": 0.19, "LAK": 0.18, "HSE06": 0.19}, {"member": "cell 4, site 147, Ga 50 (4 O)", "note": "Its form lies over another that a wider search found at its site.", "HSE06": 0.48}, {"r²SCAN": 0.05, "LAK": 0.12, "HSE06": 0.06}, {"note": "Its form lies over another that a wider search found at its site.", "r²SCAN": 0.45, "LAK": 0.5}, {"member": "cell 5, site 145, Ga 54 (4 O)", "r²SCAN": 0.69, "LAK": 0.7, "HSE06": 0.74}, {"member": "cell 5, site 72, Ga 17 (4 O)", "r²SCAN": 0.56, "LAK": 0.52}, {"member": "cell 6, site 113, Ga 17 (4 O)", "r²SCAN": -0.16, "LAK": -0.19, "HSE06": -0.16}, {"member": "cell 6, site 129, Ga 59 (4 O)", "r²SCAN": -0.23, "LAK": -0.25, "HSE06": -0.25}, {"member": "cell 6, site 141, Ga 22 (4 O)", "r²SCAN": 0.33, "LAK": 0.3, "HSE06": 0.36}, {"member": "cell 7, site 167, Ga 25 (4 O)", "r²SCAN": 0.64, "HSE06": 0.67}, {"member": "cell 7, site 171, Ga 52 (4 O)", "note": "Its form leaves a lasting rearrangement of the film.", "LAK": 0.56, "HSE06": 0.62}, {"member": "cell 7, site 72, Ga 19 (5 O)", "note": "Its form leaves a lasting rearrangement of the film.", "r²SCAN": 0.18, "HSE06": 0.19}, {"member": "cell 7, site 93, Ga 59 (5 O)", "r²SCAN": 0.35, "LAK": 0.33, "HSE06": 0.38}, {"member": "cell 8, site 132, Ga 39 (4 O)", "r²SCAN": 0.19, "LAK": 0.2, "HSE06": 0.22}, {"member": "cell 8, site 133, Ga 4 (4 O)", "note": "Its form lies over another that a wider search found at its site.", "LAK": 0.68, "HSE06": 0.68}, {"member": "cell 8, site 146, Ga 33 (4 O)", "r²SCAN": 0.39, "LAK": 0.44, "HSE06": 0.44}]}, {"quantity": "the Zn 2p shift of a metal with a share of the trapped electrons at charge −1 (with two electrons trapped on metals), with the hole, in eV", "methods_and_checks": ["Plane-wave PAW DFT in VASP 6.6.1, with the potentials In_d, Ga_d_GW, Zn, O and H, at 450 eV, in a periodic amorphous cell of about 72 metal atoms, made self-consistent at the one k-point (¼, ¼, ¼). Each run begins with a rough one in PBEsol, which in a charged cell gives a BRMIX warning, as it starts from neutral atoms. Every run is a single point at a structure that r²SCAN relaxed in our DFT code, in a cell that a learned potential had quenched. A defect's structure is a minimum from a search about one site. It needn't be the lowest there, nor its charge the stable one. The cell has one defect for about 100 O, and a uniform background cancels any charge. Its O are matched to the perfect film's by the least movement, which also names any vacant site, and a distance from the defect is from the nearest of that site and its H. r²SCAN and LAK are meta-GGAs, and HSE06 is a screened hybrid. A shift is a core electron's binding energy, as XPS sees it, less its element's mean in the perfect cell. An initial-state shift has no hole, and is that of the depth of r²SCAN's 1s level, for the metals too. A shift with the hole comes from the cost in total energy of taking an electron from one atom's O 1s, In 3d, Ga 2p or Zn 2p shell and out of the cell, while the valence electrons relax, without spin, and the atoms and the other core electrons are held. That cost less the 1s level's depth is set against its mean over eight O, or two atoms of that metal, drawn at random from the perfect cell, and the difference is added to the initial-state shift. A defect's cell is aligned with the perfect one on the levels of the half of the atoms that lie furthest from the defect. The atoms described are any hydroxyl's O, the nearest metal to any H on metal and, where electrons are trapped, the nearby metal or pair of metals whose spheres gain most s electrons in r²SCAN. Beside an H, those must also match the metals that hold the electrons in our DFT code. If that leaves no O or no metal, the most changed one is added, which is that within 4 Å whose 1s level the defect moves most, up or down. In, Ga and Zn count as bonded to O within 2.65, 2.35 and 2.5 Å, and to H within 2.45, 2.2 and 2.25, and H to O within 1.3. An initial-state shift can have the wrong sign beside a defect: in our first 450 or so defects, r²SCAN's hole added 0.4 to 1.0 eV at a hydroxyl, and took 0.3 to 1.0 eV from a metal with trapped electrons, 0.2 ± 0.1 from a hydride's metal and 0.1 ± 0.2 from an O beside a vacancy. Beside a charged defect that was alone, with no free carriers, the shifts would be roughly 0.2 eV higher for each positive charge and lower for each negative one, which can be 100% of them, and that isn't added. The few drawn atoms leave the zero of the shifts with a hole unsure by about 0.04 eV, or 8% of a shift of 0.5 eV. In five defects' cells, a cutoff of 600 eV or four k-points moved r²SCAN's shifts by at most 0.01 eV, or 2% of their mean size. Between gases, such shifts were within about 5% of those of PySCF with all electrons, though each metal had only two or three gases. No larger cell was tried, and no second code has repeated a film. Against hydroxyls' measured O 1s shifts in eight crystalline hydroxides and oxyhydroxides, r²SCAN's were 14% (0.16 eV) off on average, mostly too small, which passes our bar of 25%. LAK's and HSE06's were 12% off. In amorphous InGaZnO₄, ZnGa₂O₄ and ZnAl₂O₄, seven separations of O 1s from a metal's line, less the same in that metal's own oxide, were 92% (0.23 eV) off in r²SCAN, which misses that bar, though the sources themselves scatter by 0.1 to 0.3 eV. The shifts of metal–metal bonds in GaSe and InSe had the right sign and were 33% too small, but are too few for a test. No shift at a vacancy or a hydride was checked."], "members": [{"member": "cell 1, site 136, from a search of the whole cell, Zn 60 (3 O)", "note": "Its form is of a sort that in HSE06 is almost never as stable as charge +1, except in Ga-rich films with no In.", "r²SCAN": -0.68, "LAK": -0.74, "HSE06": -0.78}, {"member": "cell 1, site 154, Zn 70 (3 O)", "note": "Its form is shallow in r²SCAN, and may ionise in a larger cell. Its form leaves a lasting rearrangement of the film. Its form is of a sort that in HSE06 is almost never as stable as charge +1, except in Ga-rich films with no In.", "r²SCAN": -0.29, "LAK": -0.32, "HSE06": -0.38}, {"member": "cell 3, site 145, Zn 63 (3 O)", "note": "Its form leaves a lasting rearrangement of the film. Its form is of a sort that in HSE06 is almost never as stable as charge +1, except in Ga-rich films with no In.", "r²SCAN": -0.18, "LAK": -0.25, "HSE06": -0.25}, {"member": "cell 3, site 162, Zn 71 (3 O)", "note": "Its form leaves a lasting rearrangement of the film. Its form is of a sort that in HSE06 is almost never as stable as charge +1, except in Ga-rich films with no In.", "r²SCAN": 0.05, "LAK": -0.02, "HSE06": 0.0}, {"member": "cell 3, site 92, Zn 67 (3 O)", "note": "Its form leaves a lasting rearrangement of the film. Its form is of a sort that in HSE06 is almost never as stable as charge +1, except in Ga-rich films with no In.", "r²SCAN": -0.33, "LAK": -0.43, "HSE06": -0.4}, {"member": "cell 7, site 167, Zn 68 (3 O)", "note": "Its form leaves a lasting rearrangement of the film. Its form is of a sort that in HSE06 is almost never as stable as charge +1, except in Ga-rich films with no In.", "r²SCAN": -0.05, "LAK": -0.09, "HSE06": -0.09}, {"member": "cell 7, site 171, Zn 65 (3 O)", "note": "Its form leaves a lasting rearrangement of the film. Its form is of a sort that in HSE06 is almost never as stable as charge +1, except in Ga-rich films with no In.", "r²SCAN": 0.27, "LAK": 0.26, "HSE06": 0.21}, {"member": "cell 8, site 133, Zn 70 (3 O)", "note": "Its form leaves a lasting rearrangement of the film. Its form lies over another that a wider search found at its site. Its form is of a sort that in HSE06 is almost never as stable as charge +1, except in Ga-rich films with no In.", "r²SCAN": 0.76, "LAK": 0.77, "HSE06": 0.74}, {"member": "cell 8, site 161, Zn 71 (3 O)", "note": "Its form is of a sort that in HSE06 is almost never as stable as charge +1, except in Ga-rich films with no In.", "r²SCAN": -0.32, "LAK": -0.38, "HSE06": -0.39}], "agreement": {"margin": 0.05, "all methods": {"on_each_member's_sign": {"agree": 7, "disagree": 0, "too_close_to_tell": 2}, "on_each_pair's_order": {"agree": 33, "disagree": 0, "too_close_to_tell": 3}}, "LAK against r²SCAN": {"on_each_member's_sign": {"agree": 7, "disagree": 0, "too_close_to_tell": 2}, "on_each_pair's_order": {"agree": 33, "disagree": 0, "too_close_to_tell": 3}, "mean_difference": -0.0478, "mean_absolute_difference_as_percent_of_the_mean_size": 15.4, "mean_absolute_difference_in_changes_between_members_as_percent_of_their_mean_size": 8.4}, "HSE06 against r²SCAN": {"on_each_member's_sign": {"agree": 7, "disagree": 0, "too_close_to_tell": 2}, "on_each_pair's_order": {"agree": 33, "disagree": 0, "too_close_to_tell": 3}, "mean_difference": -0.0633, "mean_absolute_difference_as_percent_of_the_mean_size": 19.5, "mean_absolute_difference_in_changes_between_members_as_percent_of_their_mean_size": 6.1}}}, {"quantity": "the Zn 2p shift of the nearest metal to an H on metal at charge −1, with the hole, in eV", "methods_and_checks": ["Plane-wave PAW DFT in VASP 6.6.1, with the potentials In_d, Ga_d_GW, Zn, O and H, at 450 eV, in a periodic amorphous cell of about 72 metal atoms, made self-consistent at the one k-point (¼, ¼, ¼). Each run begins with a rough one in PBEsol, which in a charged cell gives a BRMIX warning, as it starts from neutral atoms. Every run is a single point at a structure that r²SCAN relaxed in our DFT code, in a cell that a learned potential had quenched. A defect's structure is a minimum from a search about one site. It needn't be the lowest there, nor its charge the stable one. The cell has one defect for about 100 O, and a uniform background cancels any charge. Its O are matched to the perfect film's by the least movement, which also names any vacant site, and a distance from the defect is from the nearest of that site and its H. r²SCAN and LAK are meta-GGAs, and HSE06 is a screened hybrid. A shift is a core electron's binding energy, as XPS sees it, less its element's mean in the perfect cell. An initial-state shift has no hole, and is that of the depth of r²SCAN's 1s level, for the metals too. A shift with the hole comes from the cost in total energy of taking an electron from one atom's O 1s, In 3d, Ga 2p or Zn 2p shell and out of the cell, while the valence electrons relax, without spin, and the atoms and the other core electrons are held. That cost less the 1s level's depth is set against its mean over eight O, or two atoms of that metal, drawn at random from the perfect cell, and the difference is added to the initial-state shift. A defect's cell is aligned with the perfect one on the levels of the half of the atoms that lie furthest from the defect. The atoms described are any hydroxyl's O, the nearest metal to any H on metal and, where electrons are trapped, the nearby metal or pair of metals whose spheres gain most s electrons in r²SCAN. Beside an H, those must also match the metals that hold the electrons in our DFT code. If that leaves no O or no metal, the most changed one is added, which is that within 4 Å whose 1s level the defect moves most, up or down. In, Ga and Zn count as bonded to O within 2.65, 2.35 and 2.5 Å, and to H within 2.45, 2.2 and 2.25, and H to O within 1.3. An initial-state shift can have the wrong sign beside a defect: in our first 450 or so defects, r²SCAN's hole added 0.4 to 1.0 eV at a hydroxyl, and took 0.3 to 1.0 eV from a metal with trapped electrons, 0.2 ± 0.1 from a hydride's metal and 0.1 ± 0.2 from an O beside a vacancy. Beside a charged defect that was alone, with no free carriers, the shifts would be roughly 0.2 eV higher for each positive charge and lower for each negative one, which can be 100% of them, and that isn't added. The few drawn atoms leave the zero of the shifts with a hole unsure by about 0.04 eV, or 8% of a shift of 0.5 eV. In five defects' cells, a cutoff of 600 eV or four k-points moved r²SCAN's shifts by at most 0.01 eV, or 2% of their mean size. Between gases, such shifts were within about 5% of those of PySCF with all electrons, though each metal had only two or three gases. No larger cell was tried, and no second code has repeated a film. Against hydroxyls' measured O 1s shifts in eight crystalline hydroxides and oxyhydroxides, r²SCAN's were 14% (0.16 eV) off on average, mostly too small, which passes our bar of 25%. LAK's and HSE06's were 12% off. In amorphous InGaZnO₄, ZnGa₂O₄ and ZnAl₂O₄, seven separations of O 1s from a metal's line, less the same in that metal's own oxide, were 92% (0.23 eV) off in r²SCAN, which misses that bar, though the sources themselves scatter by 0.1 to 0.3 eV. The shifts of metal–metal bonds in GaSe and InSe had the right sign and were 33% too small, but are too few for a test. No shift at a vacancy or a hydride was checked."], "members": [{"member": "cell 1, site 154, Zn 70 (3 O and 1 H)", "note": "Its form leaves a lasting rearrangement of the film. Its form is of a sort that usually isn't the lowest at this charge.", "HSE06": 0.62}, {"note": "Its form is of a sort that usually isn't the lowest at this charge.", "r²SCAN": 0.09, "LAK": 0.05, "HSE06": 0.08}, {"member": "cell 6, site 129, Zn 70 (3 O and 1 H)", "note": "Its form is of a sort that usually isn't the lowest at this charge.", "r²SCAN": -0.28, "LAK": -0.36, "HSE06": -0.3}, {"member": "cell 6, site 141, Zn 61 (3 O and 1 H)", "note": "Its form is of a sort that usually isn't the lowest at this charge.", "LAK": 0.06, "HSE06": 0.14}, {"member": "cell 7, site 171, Zn 65 (4 O and 1 H)", "note": "Its form is of a sort that usually isn't the lowest at this charge.", "r²SCAN": -0.21, "LAK": -0.23, "HSE06": -0.24}, {"member": "cell 8, site 132, Zn 70 (4 O and 1 H)", "note": "Its form is of a sort that usually isn't the lowest at this charge.", "r²SCAN": -0.12, "LAK": -0.12, "HSE06": -0.15}]}]}